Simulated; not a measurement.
{"material": "Be in Mo at 900 K", "family": "solutes at the grain boundaries of liners, plugs and other chip metals", "design": {"metal": "Mo", "solute": "Be", "kelvin": 900}, "subject": "A solute's segregation to high-angle grain boundaries of a metal", "method": "The DFT code: r²SCAN with PAW at 420 eV and Gaussian smearing of 0.2 eV, extrapolated to none, with spin where the host is Co, and a starting spin on solutes that may keep one. One solute lies in a crystal of 96 to 128 atoms, or at one of three high-angle boundaries in a periodic bicrystal of 80 to 112. The learned potential PET-OMat (or PET-MAD, for Ti, and for O and F in Co, Mo and W) picks up to four sites at each, and DFT relaxes them. The boundaries' widths, the harmonic vibrations and the thermal expansion come from such a potential. White and Coghlan's isotherm combines the sites. Each energy is corrected, from DFT's stress, for the strain that the cell would release if the grain could swell or the boundary widen. The boundary's stiffness is the potential's.", "check_against_measurements": {"summary": "No usable free energy of one solute was found measured in any of these metals, so the checks are on others. On fourteen pairs in Cu, Ni, Al, Pt and Nb, the change between two solutes was 0.28 eV off, against 0.46 for predicting no change, and on ten in Fe it was 0.55 against 0.35, mostly since P and S were 1.1 and 0.7 eV too strong, with nearly every large change in the right direction. The measured values were about 0.6 of ours, so the error grows with the strength. Four pairs in hcp metals were checked, which is too few for a verdict. Ca and Y in Mg (−0.37 and −0.25 eV) were near the −0.32 and −0.27 that we derived from single boundaries' profiles (Mouhib 2024, whose own value from the peak is about −0.16, and Robson 2016). Co and Cr in Zr were too strong by 1.2 and 0.5 eV, against tracer diffusion's −0.07 and 0 (Corvalán Moya 2007), and the cause is unchecked. In an as-grown Ru film, which needn't be at equilibrium, one impurity that segregates in our calculation wasn't enriched at the boundaries (Wang and co-workers). Nothing checks the deepest site or the added volume, and the clean boundaries' energies, which the reports print, failed a check against hot metals, by threefold in W and Mo.", "properties": {"free energy of segregation to the boundaries": {"bar": "unchecked", "least_change_taken_as_resolved": "0.7 eV"}}, "failed": {"a clean boundary's energy": "an error in a change of 0.60 in the logarithm, against a bar of 0.30 and 0.50 for predicting no change"}}, "limits": "Three ordered boundaries stand for a polycrystal's. The sites fill independently, so solutes neither attract nor repel one another, beyond their own images 5 to 10 Å away. Whether the solute would dissolve or precipitate isn't tested. A site is set aside if the boundary rebuilds around it and stays so without the solute. In the small cell one grain can slide about 1 Å towards a solute. Such sites are kept, and their number is rough. A solute with no preference comes out near −0.05 eV, since the sites that are counted can make several monolayers. The boundaries in Ti, hcp Co and Au include twins or other boundaries of low energy, since some that are more general rebuild in the potential. r²SCAN in the DFT code gives hcp Co a fault of −75 mJ/m², against a measured 27 (Korner 1983), and magnetises Pd, which is held nonmagnetic here. The causes are unchecked. A solute with spin starts from one state in each cell, and no lower one is sought. In test cells of non-magnetic metals, of which only Cu's had a grain boundary, other starts lowered none by more than 0.13 eV, except Co in Au (0.7 eV). At the twist boundaries of Ti and hcp Co, the k-mesh lacks some of the cell's symmetry along its long axis, which the DFT code may warn of. The effect wasn't measured.", "values": [{"property": "volume that one dissolved atom adds", "value": -4.985, "unit": "Å³"}, {"property": "free energy of segregation to the boundaries", "value": -1.242, "unit": "eV"}, {"property": "segregation energy at the deepest site that was calculated", "value": -1.775, "unit": "eV"}], "free_energy_of_segregation_eV_by_kelvin": {"400": -1.242, "500": -1.25, "600": -1.251, "700": -1.25, "800": -1.247, "900": -1.242}, "report": "Mo is bcc here, with a = 3.151 Å and a bulk modulus of 271 GPa.\nIn the grain, Be (in place of one Mo, 14 neighbours at 2.73–3.10 Å and the next at 4.45) changes the volume by -4.99 Å³, or -32% of one Mo atom's. The learned potential PET-OMat relaxed that cell, and r²SCAN relaxed it further.\nThe energy to move one Be from the grain to each site, without vibrations, so that a negative one attracts it. The learned potential PET-OMat picked and first relaxed these sites, and r²SCAN in the DFT code relaxed them further wherever its forces asked for that. A site's number names a place in that clean boundary, and is the same for every solute in this metal. Its count can take in other sites that are nearly alike.\n  Σ3(111) tilt, clean 2.05 J/m² at 0 K:\n    -1.44 eV, counted as 5.8 sites/nm² (interstitial, 11 neighbours at 2.22–2.89 Å and the next at 3.86)\n    -1.12 eV, counted as 11.6 sites/nm² (in place of one Mo, 0.2 Å from site 1, with like sites only 2.45 Å apart, 11 neighbours at 2.39–3.08 Å and the next at 4.04)\n  Σ5(310) tilt, clean 1.83 J/m² at 0 K:\n    -1.21 eV, counted as 6.4 sites/nm² (interstitial, 9 neighbours at 2.28–3.02 Å and the next at 3.71)\n  Σ5(210) tilt, clean 2.24 J/m² at 0 K:\n    -1.77 eV, counted as 4.5 sites/nm² (interstitial, 10 neighbours at 2.35–3.18 Å and the next at 3.84)\n    Sites set aside, since the metal stayed rebuilt in the potential once the solute was gone: 1.\nTo the three boundaries together, at 900 K and a quarter of a monolayer, the free energy of segregation is -1.24 eV. It would be -1.25 without the vibrations and thermal expansion, which are the learned potential's, on the structures that it relaxed.", "cells": [{"cell": "clean grain", "k_mesh": [6, 6, 6], "energy_eV": -635852.1504372944, "stress_GPa": [[0.0661, 0.0, -0.0], [0.0, 0.0661, 0.0], [-0.0, 0.0, 0.0661]], "total_site_moment_bohr_magnetons": 0.0, "start_made_by": "the ideal lattice", "start_angstrom": {"symbols": ["Mo", "Mo", "Mo", "Mo", "Mo", "Mo", "Mo", "Mo", "Mo", "Mo", "Mo", "Mo", "Mo", "Mo", "Mo", "Mo", "Mo", "Mo", "Mo", "Mo", "Mo", "Mo", "Mo", "Mo", "Mo", "Mo", "Mo", "Mo", "Mo", "Mo", "Mo", "Mo", "Mo", "Mo", "Mo", "Mo", "Mo", "Mo", "Mo", "Mo", "Mo", "Mo", "Mo", "Mo", "Mo", "Mo", "Mo", "Mo", "Mo", "Mo", "Mo", "Mo", "Mo", "Mo", "Mo", "Mo", "Mo", "Mo", "Mo", "Mo", "Mo", "Mo", "Mo", "Mo", "Mo", "Mo", "Mo", "Mo", "Mo", "Mo", "Mo", "Mo", "Mo", "Mo", "Mo", "Mo", "Mo", "Mo", "Mo", "Mo", "Mo", "Mo", "Mo", "Mo", "Mo", "Mo", "Mo", "Mo", "Mo", "Mo", "Mo", "Mo", "Mo", "Mo", "Mo", "Mo", "Mo", "Mo", "Mo", "Mo", "Mo", "Mo", "Mo", "Mo", "Mo", "Mo", "Mo", "Mo", "Mo", "Mo", "Mo", "Mo", "Mo", "Mo", "Mo", "Mo", "Mo", "Mo", "Mo", "Mo", "Mo", "Mo", "Mo", "Mo", "Mo", "Mo", "Mo", "Mo"], "cell": [[12.6044, 0.0, 0.0], [0.0, 12.6044, 0.0], [0.0, 0.0, 12.6044]], "positions": [[0.0, 0.0, 0.0], [1.57555, 1.57555, 1.57555], [0.0, 0.0, 3.1511], [1.57555, 1.57555, 4.72665], [0.0, 0.0, 6.3022], [1.57555, 1.57555, 7.87775], [0.0, 0.0, 9.4533], [1.57555, 1.57555, 11.02885], [0.0, 3.1511, 0.0], [1.57555, 4.72665, 1.57555], [0.0, 3.1511, 3.1511], [1.57555, 4.72665, 4.72665], [0.0, 3.1511, 6.3022], [1.57555, 4.72665, 7.87775], [0.0, 3.1511, 9.4533], [1.57555, 4.72665, 11.02885], [0.0, 6.3022, 0.0], [1.57555, 7.87775, 1.57555], [0.0, 6.3022, 3.1511], [1.57555, 7.87775, 4.72665], [0.0, 6.3022, 6.3022], [1.57555, 7.87775, 7.87775], [0.0, 6.3022, 9.4533], [1.57555, 7.87775, 11.02885], [0.0, 9.4533, 0.0], [1.57555, 11.02885, 1.57555], [0.0, 9.4533, 3.1511], [1.57555, 11.02885, 4.72665], [0.0, 9.4533, 6.3022], [1.57555, 11.02885, 7.87775], [0.0, 9.4533, 9.4533], [1.57555, 11.02885, 11.02885], [3.1511, 0.0, 0.0], [4.72665, 1.57555, 1.57555], [3.1511, 0.0, 3.1511], [4.72665, 1.57555, 4.72665], [3.1511, 0.0, 6.3022], [4.72665, 1.57555, 7.87775], [3.1511, 0.0, 9.4533], [4.72665, 1.57555, 11.02885], [3.1511, 3.1511, 0.0], [4.72665, 4.72665, 1.57555], [3.1511, 3.1511, 3.1511], [4.72665, 4.72665, 4.72665], [3.1511, 3.1511, 6.3022], [4.72665, 4.72665, 7.87775], [3.1511, 3.1511, 9.4533], [4.72665, 4.72665, 11.02885], [3.1511, 6.3022, 0.0], [4.72665, 7.87775, 1.57555], [3.1511, 6.3022, 3.1511], [4.72665, 7.87775, 4.72665], [3.1511, 6.3022, 6.3022], [4.72665, 7.87775, 7.87775], [3.1511, 6.3022, 9.4533], [4.72665, 7.87775, 11.02885], [3.1511, 9.4533, 0.0], [4.72665, 11.02885, 1.57555], [3.1511, 9.4533, 3.1511], [4.72665, 11.02885, 4.72665], [3.1511, 9.4533, 6.3022], [4.72665, 11.02885, 7.87775], [3.1511, 9.4533, 9.4533], [4.72665, 11.02885, 11.02885], [6.3022, 0.0, 0.0], [7.87775, 1.57555, 1.57555], [6.3022, 0.0, 3.1511], [7.87775, 1.57555, 4.72665], [6.3022, 0.0, 6.3022], [7.87775, 1.57555, 7.87775], [6.3022, 0.0, 9.4533], [7.87775, 1.57555, 11.02885], [6.3022, 3.1511, 0.0], [7.87775, 4.72665, 1.57555], [6.3022, 3.1511, 3.1511], [7.87775, 4.72665, 4.72665], [6.3022, 3.1511, 6.3022], [7.87775, 4.72665, 7.87775], [6.3022, 3.1511, 9.4533], [7.87775, 4.72665, 11.02885], [6.3022, 6.3022, 0.0], [7.87775, 7.87775, 1.57555], [6.3022, 6.3022, 3.1511], [7.87775, 7.87775, 4.72665], [6.3022, 6.3022, 6.3022], [7.87775, 7.87775, 7.87775], [6.3022, 6.3022, 9.4533], [7.87775, 7.87775, 11.02885], [6.3022, 9.4533, 0.0], [7.87775, 11.02885, 1.57555], [6.3022, 9.4533, 3.1511], [7.87775, 11.02885, 4.72665], [6.3022, 9.4533, 6.3022], [7.87775, 11.02885, 7.87775], [6.3022, 9.4533, 9.4533], [7.87775, 11.02885, 11.02885], [9.4533, 0.0, 0.0], [11.02885, 1.57555, 1.57555], [9.4533, 0.0, 3.1511], [11.02885, 1.57555, 4.72665], [9.4533, 0.0, 6.3022], [11.02885, 1.57555, 7.87775], [9.4533, 0.0, 9.4533], [11.02885, 1.57555, 11.02885], [9.4533, 3.1511, 0.0], [11.02885, 4.72665, 1.57555], [9.4533, 3.1511, 3.1511], [11.02885, 4.72665, 4.72665], [9.4533, 3.1511, 6.3022], [11.02885, 4.72665, 7.87775], [9.4533, 3.1511, 9.4533], [11.02885, 4.72665, 11.02885], [9.4533, 6.3022, 0.0], [11.02885, 7.87775, 1.57555], [9.4533, 6.3022, 3.1511], [11.02885, 7.87775, 4.72665], [9.4533, 6.3022, 6.3022], [11.02885, 7.87775, 7.87775], [9.4533, 6.3022, 9.4533], [11.02885, 7.87775, 11.02885], [9.4533, 9.4533, 0.0], [11.02885, 11.02885, 1.57555], [9.4533, 9.4533, 3.1511], [11.02885, 11.02885, 4.72665], [9.4533, 9.4533, 6.3022], [11.02885, 11.02885, 7.87775], [9.4533, 9.4533, 9.4533], [11.02885, 11.02885, 11.02885]]}, "relaxed_by_dft_angstrom": {"symbols": ["Mo", "Mo", "Mo", "Mo", "Mo", "Mo", "Mo", "Mo", "Mo", "Mo", "Mo", "Mo", "Mo", "Mo", "Mo", "Mo", "Mo", "Mo", "Mo", "Mo", "Mo", "Mo", "Mo", "Mo", "Mo", "Mo", "Mo", "Mo", "Mo", "Mo", "Mo", "Mo", "Mo", "Mo", "Mo", "Mo", "Mo", "Mo", "Mo", "Mo", "Mo", "Mo", "Mo", "Mo", "Mo", "Mo", "Mo", "Mo", "Mo", "Mo", "Mo", "Mo", "Mo", "Mo", "Mo", "Mo", "Mo", "Mo", "Mo", "Mo", "Mo", "Mo", "Mo", "Mo", "Mo", "Mo", "Mo", "Mo", "Mo", "Mo", "Mo", "Mo", "Mo", "Mo", "Mo", "Mo", "Mo", "Mo", "Mo", "Mo", "Mo", "Mo", "Mo", "Mo", "Mo", "Mo", "Mo", "Mo", "Mo", "Mo", "Mo", "Mo", "Mo", "Mo", "Mo", "Mo", "Mo", "Mo", "Mo", "Mo", "Mo", "Mo", "Mo", "Mo", "Mo", "Mo", "Mo", "Mo", "Mo", "Mo", "Mo", "Mo", "Mo", "Mo", "Mo", "Mo", "Mo", "Mo", "Mo", "Mo", "Mo", "Mo", "Mo", "Mo", "Mo", "Mo", "Mo", "Mo"], "cell": [[12.6044, 0.0, 0.0], [0.0, 12.6044, 0.0], [0.0, 0.0, 12.6044]], "positions": [[0.0, 0.0, 0.0], [1.57555, 1.57555, 1.57555], [0.0, 0.0, 3.1511], [1.57555, 1.57555, 4.72665], [0.0, 0.0, 6.3022], [1.57555, 1.57555, 7.87775], [0.0, 0.0, 9.4533], [1.57555, 1.57555, 11.02885], [0.0, 3.1511, 0.0], [1.57555, 4.72665, 1.57555], [0.0, 3.1511, 3.1511], [1.57555, 4.72665, 4.72665], [0.0, 3.1511, 6.3022], [1.57555, 4.72665, 7.87775], [0.0, 3.1511, 9.4533], [1.57555, 4.72665, 11.02885], [0.0, 6.3022, 0.0], [1.57555, 7.87775, 1.57555], [0.0, 6.3022, 3.1511], [1.57555, 7.87775, 4.72665], [0.0, 6.3022, 6.3022], [1.57555, 7.87775, 7.87775], [0.0, 6.3022, 9.4533], [1.57555, 7.87775, 11.02885], [0.0, 9.4533, 0.0], [1.57555, 11.02885, 1.57555], [0.0, 9.4533, 3.1511], [1.57555, 11.02885, 4.72665], [0.0, 9.4533, 6.3022], [1.57555, 11.02885, 7.87775], [0.0, 9.4533, 9.4533], [1.57555, 11.02885, 11.02885], [3.1511, 0.0, 0.0], [4.72665, 1.57555, 1.57555], [3.1511, 0.0, 3.1511], [4.72665, 1.57555, 4.72665], [3.1511, 0.0, 6.3022], [4.72665, 1.57555, 7.87775], [3.1511, 0.0, 9.4533], [4.72665, 1.57555, 11.02885], [3.1511, 3.1511, 0.0], [4.72665, 4.72665, 1.57555], [3.1511, 3.1511, 3.1511], [4.72665, 4.72665, 4.72665], [3.1511, 3.1511, 6.3022], [4.72665, 4.72665, 7.87775], [3.1511, 3.1511, 9.4533], [4.72665, 4.72665, 11.02885], [3.1511, 6.3022, 0.0], [4.72665, 7.87775, 1.57555], [3.1511, 6.3022, 3.1511], [4.72665, 7.87775, 4.72665], [3.1511, 6.3022, 6.3022], [4.72665, 7.87775, 7.87775], [3.1511, 6.3022, 9.4533], [4.72665, 7.87775, 11.02885], [3.1511, 9.4533, 0.0], [4.72665, 11.02885, 1.57555], [3.1511, 9.4533, 3.1511], [4.72665, 11.02885, 4.72665], [3.1511, 9.4533, 6.3022], [4.72665, 11.02885, 7.87775], [3.1511, 9.4533, 9.4533], [4.72665, 11.02885, 11.02885], [6.3022, 0.0, 0.0], [7.87775, 1.57555, 1.57555], [6.3022, 0.0, 3.1511], [7.87775, 1.57555, 4.72665], [6.3022, 0.0, 6.3022], [7.87775, 1.57555, 7.87775], [6.3022, 0.0, 9.4533], [7.87775, 1.57555, 11.02885], [6.3022, 3.1511, 0.0], [7.87775, 4.72665, 1.57555], [6.3022, 3.1511, 3.1511], [7.87775, 4.72665, 4.72665], [6.3022, 3.1511, 6.3022], [7.87775, 4.72665, 7.87775], [6.3022, 3.1511, 9.4533], [7.87775, 4.72665, 11.02885], [6.3022, 6.3022, 0.0], [7.87775, 7.87775, 1.57555], [6.3022, 6.3022, 3.1511], [7.87775, 7.87775, 4.72665], [6.3022, 6.3022, 6.3022], [7.87775, 7.87775, 7.87775], [6.3022, 6.3022, 9.4533], [7.87775, 7.87775, 11.02885], [6.3022, 9.4533, 0.0], [7.87775, 11.02885, 1.57555], [6.3022, 9.4533, 3.1511], [7.87775, 11.02885, 4.72665], [6.3022, 9.4533, 6.3022], [7.87775, 11.02885, 7.87775], [6.3022, 9.4533, 9.4533], [7.87775, 11.02885, 11.02885], [9.4533, 0.0, 0.0], [11.02885, 1.57555, 1.57555], [9.4533, 0.0, 3.1511], [11.02885, 1.57555, 4.72665], [9.4533, 0.0, 6.3022], [11.02885, 1.57555, 7.87775], [9.4533, 0.0, 9.4533], [11.02885, 1.57555, 11.02885], [9.4533, 3.1511, 0.0], [11.02885, 4.72665, 1.57555], [9.4533, 3.1511, 3.1511], [11.02885, 4.72665, 4.72665], [9.4533, 3.1511, 6.3022], [11.02885, 4.72665, 7.87775], [9.4533, 3.1511, 9.4533], [11.02885, 4.72665, 11.02885], [9.4533, 6.3022, 0.0], [11.02885, 7.87775, 1.57555], [9.4533, 6.3022, 3.1511], [11.02885, 7.87775, 4.72665], [9.4533, 6.3022, 6.3022], [11.02885, 7.87775, 7.87775], [9.4533, 6.3022, 9.4533], [11.02885, 7.87775, 11.02885], [9.4533, 9.4533, 0.0], [11.02885, 11.02885, 1.57555], [9.4533, 9.4533, 3.1511], [11.02885, 11.02885, 4.72665], [9.4533, 9.4533, 6.3022], [11.02885, 11.02885, 7.87775], [9.4533, 9.4533, 9.4533], [11.02885, 11.02885, 11.02885]]}}, {"cell": "grain with one Be", "site": "in place of one Mo, 14 neighbours at 2.73–3.10 Å and the next at 4.45", "energy_from_the_grain_eV": 0.0, "k_mesh": [6, 6, 6], "energy_eV": -630977.2651990508, "stress_GPa": [[0.7403, -0.0, -0.0], [-0.0, 0.7403, -0.0], [-0.0, -0.0, 0.7403]], "total_site_moment_bohr_magnetons": 0.0, "start_made_by": "relaxation in the learned potential PET-OMat", "start_angstrom": {"symbols": ["Be", "Mo", "Mo", "Mo", "Mo", "Mo", "Mo", "Mo", "Mo", "Mo", "Mo", "Mo", "Mo", "Mo", "Mo", "Mo", "Mo", "Mo", "Mo", "Mo", "Mo", "Mo", "Mo", "Mo", "Mo", "Mo", "Mo", "Mo", "Mo", "Mo", "Mo", "Mo", "Mo", "Mo", "Mo", "Mo", "Mo", "Mo", "Mo", "Mo", "Mo", "Mo", "Mo", "Mo", "Mo", "Mo", "Mo", "Mo", "Mo", "Mo", "Mo", "Mo", "Mo", "Mo", "Mo", "Mo", "Mo", "Mo", "Mo", "Mo", "Mo", "Mo", "Mo", "Mo", "Mo", "Mo", "Mo", "Mo", "Mo", "Mo", "Mo", "Mo", "Mo", "Mo", "Mo", "Mo", "Mo", "Mo", "Mo", "Mo", "Mo", "Mo", "Mo", "Mo", "Mo", "Mo", "Mo", "Mo", "Mo", "Mo", "Mo", "Mo", "Mo", "Mo", "Mo", "Mo", "Mo", "Mo", "Mo", "Mo", "Mo", "Mo", "Mo", "Mo", "Mo", "Mo", "Mo", "Mo", "Mo", "Mo", "Mo", "Mo", "Mo", "Mo", "Mo", "Mo", "Mo", "Mo", "Mo", "Mo", "Mo", "Mo", "Mo", "Mo", "Mo", "Mo", "Mo", "Mo"], "cell": [[12.6044, 0.0, 0.0], [0.0, 12.6044, 0.0], [0.0, 0.0, 12.6044]], "positions": [[0.000457, 0.001355, 0.004553], [1.572751, 1.573649, 1.576846], [0.000457, 0.001355, 3.100981], [1.574383, 1.575281, 4.730151], [0.000457, 0.001355, 6.306753], [1.574383, 1.575281, 7.883355], [0.000457, 0.001355, 9.512525], [1.572751, 1.573649, 11.036659], [0.000457, 3.097783, 0.004553], [1.574383, 4.726953, 1.578479], [0.000457, 3.147014, 3.150212], [1.574401, 4.726172, 4.729369], [0.000457, 3.150161, 6.306753], [1.574401, 4.726172, 7.884136], [0.000457, 3.147014, 9.463294], [1.574383, 4.726953, 11.035027], [0.000457, 6.303555, 0.004553], [1.574383, 7.880158, 1.578479], [0.000457, 6.303555, 3.153358], [1.574401, 7.880939, 4.729369], [0.000457, 6.303555, 6.306753], [1.574401, 7.880939, 7.884136], [0.000457, 6.303555, 9.460147], [1.574383, 7.880158, 11.035027], [0.000457, 9.509328, 0.004553], [1.572751, 11.033462, 1.576846], [0.000457, 9.460097, 3.150212], [1.574383, 11.031829, 4.730151], [0.000457, 9.45695, 6.306753], [1.574383, 11.031829, 7.883355], [0.000457, 9.460097, 9.463294], [1.572751, 11.033462, 11.036659], [3.096885, 0.001355, 0.004553], [4.726055, 1.575281, 1.578479], [3.146116, 0.001355, 3.150212], [4.725274, 1.575299, 4.729369], [3.149263, 0.001355, 6.306753], [4.725274, 1.575299, 7.884136], [3.146116, 0.001355, 9.463294], [4.726055, 1.575281, 11.035027], [3.146116, 3.147014, 0.004553], [4.725274, 4.726172, 1.578496], [3.147804, 3.148702, 3.1519], [4.727438, 4.728336, 4.731534], [3.149125, 3.150023, 6.306753], [4.727438, 4.728336, 7.881972], [3.147804, 3.148702, 9.461606], [4.725274, 4.726172, 11.03501], [3.149263, 6.303555, 0.004553], [4.725274, 7.880939, 1.578496], [3.149125, 6.303555, 3.153221], [4.727438, 7.878774, 4.731534], [3.152893, 6.303555, 6.306753], [4.727438, 7.878774, 7.881972], [3.149125, 6.303555, 9.460285], [4.725274, 7.880939, 11.03501], [3.146116, 9.460097, 0.004553], [4.726055, 11.031829, 1.578479], [3.147804, 9.458409, 3.1519], [4.725274, 11.031812, 4.729369], [3.149125, 9.457087, 6.306753], [4.725274, 11.031812, 7.884136], [3.147804, 9.458409, 9.461606], [4.726055, 11.031829, 11.035027], [6.302657, 0.001355, 0.004553], [7.879259, 1.575281, 1.578479], [6.302657, 0.001355, 3.153358], [7.880041, 1.575299, 4.729369], [6.302657, 0.001355, 6.306753], [7.880041, 1.575299, 7.884136], [6.302657, 0.001355, 9.460147], [7.879259, 1.575281, 11.035027], [6.302657, 3.150161, 0.004553], [7.880041, 4.726172, 1.578496], [6.302657, 3.150023, 3.153221], [7.877876, 4.728336, 4.731534], [6.302657, 3.153791, 6.306753], [7.877876, 4.728336, 7.881972], [6.302657, 3.150023, 9.460285], [7.880041, 4.726172, 11.03501], [6.302657, 6.303555, 0.004553], [7.880041, 7.880939, 1.578496], [6.302657, 6.303555, 3.156988], [7.877876, 7.878774, 4.731534], [6.302657, 6.303555, 6.306753], [7.877876, 7.878774, 7.881972], [6.302657, 6.303555, 9.456517], [7.880041, 7.880939, 11.03501], [6.302657, 9.45695, 0.004553], [7.879259, 11.031829, 1.578479], [6.302657, 9.457087, 3.153221], [7.880041, 11.031812, 4.729369], [6.302657, 9.45332, 6.306753], [7.880041, 11.031812, 7.884136], [6.302657, 9.457087, 9.460285], [7.879259, 11.031829, 11.035027], [9.508429, 0.001355, 0.004553], [11.032564, 1.573649, 1.576846], [9.459198, 0.001355, 3.150212], [11.030931, 1.575281, 4.730151], [9.456052, 0.001355, 6.306753], [11.030931, 1.575281, 7.883355], [9.459198, 0.001355, 9.463294], [11.032564, 1.573649, 11.036659], [9.459198, 3.147014, 0.004553], [11.030931, 4.726953, 1.578479], [9.45751, 3.148702, 3.1519], [11.030914, 4.726172, 4.729369], [9.456189, 3.150023, 6.306753], [11.030914, 4.726172, 7.884136], [9.45751, 3.148702, 9.461606], [11.030931, 4.726953, 11.035027], [9.456052, 6.303555, 0.004553], [11.030931, 7.880158, 1.578479], [9.456189, 6.303555, 3.153221], [11.030914, 7.880939, 4.729369], [9.452422, 6.303555, 6.306753], [11.030914, 7.880939, 7.884136], [9.456189, 6.303555, 9.460285], [11.030931, 7.880158, 11.035027], [9.459198, 9.460097, 0.004553], [11.032564, 11.033462, 1.576846], [9.45751, 9.458409, 3.1519], [11.030931, 11.031829, 4.730151], [9.456189, 9.457087, 6.306753], [11.030931, 11.031829, 7.883355], [9.45751, 9.458409, 9.461606], [11.032564, 11.033462, 11.036659]]}, "relaxed_by_dft_angstrom": {"symbols": ["Be", "Mo", "Mo", "Mo", "Mo", "Mo", "Mo", "Mo", "Mo", "Mo", "Mo", "Mo", "Mo", "Mo", "Mo", "Mo", "Mo", "Mo", "Mo", "Mo", "Mo", "Mo", "Mo", "Mo", "Mo", "Mo", "Mo", "Mo", "Mo", "Mo", "Mo", "Mo", "Mo", "Mo", "Mo", "Mo", "Mo", "Mo", "Mo", "Mo", "Mo", "Mo", "Mo", "Mo", "Mo", "Mo", "Mo", "Mo", "Mo", "Mo", "Mo", "Mo", "Mo", "Mo", "Mo", "Mo", "Mo", "Mo", "Mo", "Mo", "Mo", "Mo", "Mo", "Mo", "Mo", "Mo", "Mo", "Mo", "Mo", "Mo", "Mo", "Mo", "Mo", "Mo", "Mo", "Mo", "Mo", "Mo", "Mo", "Mo", "Mo", "Mo", "Mo", "Mo", "Mo", "Mo", "Mo", "Mo", "Mo", "Mo", "Mo", "Mo", "Mo", "Mo", "Mo", "Mo", "Mo", "Mo", "Mo", "Mo", "Mo", "Mo", "Mo", "Mo", "Mo", "Mo", "Mo", "Mo", "Mo", "Mo", "Mo", "Mo", "Mo", "Mo", "Mo", "Mo", "Mo", "Mo", "Mo", "Mo", "Mo", "Mo", "Mo", "Mo", "Mo", "Mo", "Mo", "Mo"], "cell": [[12.6044, 0.0, 0.0], [0.0, 12.6044, 0.0], [0.0, 0.0, 12.6044]], "positions": [[0.000457, 0.001355, 0.004553], [1.576872, 1.57777, 1.580967], [0.000457, 0.001355, 3.099756], [1.573336, 1.574234, 4.730999], [0.000457, 0.001355, 6.306753], [1.573336, 1.574234, 7.882507], [0.000457, 0.001355, 9.51375], [1.576872, 1.57777, 11.032538], [0.000457, 3.096558, 0.004553], [1.573336, 4.727801, 1.577432], [0.000457, 3.15151, 3.154707], [1.57532, 4.724842, 4.72804], [0.000457, 3.149947, 6.306753], [1.57532, 4.724842, 7.885466], [0.000457, 3.15151, 9.458799], [1.573336, 4.727801, 11.036074], [0.000457, 6.303555, 0.004553], [1.573336, 7.879309, 1.577432], [0.000457, 6.303555, 3.153144], [1.57532, 7.882269, 4.72804], [0.000457, 6.303555, 6.306753], [1.57532, 7.882269, 7.885466], [0.000457, 6.303555, 9.460362], [1.573336, 7.879309, 11.036074], [0.000457, 9.510552, 0.004553], [1.576872, 11.029341, 1.580967], [0.000457, 9.455601, 3.154707], [1.573336, 11.032876, 4.730999], [0.000457, 9.457164, 6.306753], [1.573336, 11.032876, 7.882507], [0.000457, 9.455601, 9.458799], [1.576872, 11.029341, 11.032538], [3.09566, 0.001355, 0.004553], [4.726903, 1.574234, 1.577432], [3.150611, 0.001355, 3.154707], [4.723944, 1.576218, 4.72804], [3.149048, 0.001355, 6.306753], [4.723944, 1.576218, 7.885466], [3.150611, 0.001355, 9.458799], [4.726903, 1.574234, 11.036074], [3.150611, 3.15151, 0.004553], [4.723944, 4.724842, 1.579416], [3.147061, 3.147959, 3.151157], [4.72734, 4.728238, 4.731435], [3.149064, 3.149962, 6.306753], [4.72734, 4.728238, 7.88207], [3.147061, 3.147959, 9.462349], [4.723944, 4.724842, 11.03409], [3.149048, 6.303555, 0.004553], [4.723944, 7.882269, 1.579416], [3.149064, 6.303555, 3.15316], [4.72734, 7.878873, 4.731435], [3.15697, 6.303555, 6.306753], [4.72734, 7.878873, 7.88207], [3.149064, 6.303555, 9.460346], [4.723944, 7.882269, 11.03409], [3.150611, 9.455601, 0.004553], [4.726903, 11.032876, 1.577432], [3.147061, 9.459151, 3.151157], [4.723944, 11.030892, 4.72804], [3.149064, 9.457149, 6.306753], [4.723944, 11.030892, 7.885466], [3.147061, 9.459151, 9.462349], [4.726903, 11.032876, 11.036074], [6.302657, 0.001355, 0.004553], [7.878411, 1.574234, 1.577432], [6.302657, 0.001355, 3.153144], [7.88137, 1.576218, 4.72804], [6.302657, 0.001355, 6.306753], [7.88137, 1.576218, 7.885466], [6.302657, 0.001355, 9.460362], [7.878411, 1.574234, 11.036074], [6.302657, 3.149947, 0.004553], [7.88137, 4.724842, 1.579416], [6.302657, 3.149962, 3.15316], [7.877975, 4.728238, 4.731435], [6.302657, 3.157868, 6.306753], [7.877975, 4.728238, 7.88207], [6.302657, 3.149962, 9.460346], [7.88137, 4.724842, 11.03409], [6.302657, 6.303555, 0.004553], [7.88137, 7.882269, 1.579416], [6.302657, 6.303555, 3.161065], [7.877975, 7.878873, 4.731435], [6.302657, 6.303555, 6.306753], [7.877975, 7.878873, 7.88207], [6.302657, 6.303555, 9.45244], [7.88137, 7.882269, 11.03409], [6.302657, 9.457164, 0.004553], [7.878411, 11.032876, 1.577432], [6.302657, 9.457149, 3.15316], [7.88137, 11.030892, 4.72804], [6.302657, 9.449243, 6.306753], [7.88137, 11.030892, 7.885466], [6.302657, 9.457149, 9.460346], [7.878411, 11.032876, 11.036074], [9.509654, 0.001355, 0.004553], [11.028443, 1.57777, 1.580967], [9.454703, 0.001355, 3.154707], [11.031978, 1.574234, 4.730999], [9.456266, 0.001355, 6.306753], [11.031978, 1.574234, 7.882507], [9.454703, 0.001355, 9.458799], [11.028443, 1.57777, 11.032538], [9.454703, 3.15151, 0.004553], [11.031978, 4.727801, 1.577432], [9.458253, 3.147959, 3.151157], [11.029994, 4.724842, 4.72804], [9.45625, 3.149962, 6.306753], [11.029994, 4.724842, 7.885466], [9.458253, 3.147959, 9.462349], [11.031978, 4.727801, 11.036074], [9.456266, 6.303555, 0.004553], [11.031978, 7.879309, 1.577432], [9.45625, 6.303555, 3.15316], [11.029994, 7.882269, 4.72804], [9.448345, 6.303555, 6.306753], [11.029994, 7.882269, 7.885466], [9.45625, 6.303555, 9.460346], [11.031978, 7.879309, 11.036074], [9.454703, 9.455601, 0.004553], [11.028443, 11.029341, 1.580967], [9.458253, 9.459151, 3.151157], [11.031978, 11.032876, 4.730999], [9.45625, 9.457149, 6.306753], [11.031978, 11.032876, 7.882507], [9.458253, 9.459151, 9.462349], [11.028443, 11.029341, 11.032538]]}}, {"cell": "clean Σ3(111) tilt boundary", "k_mesh": [5, 5, 2], "energy_eV": -476871.49597638065, "stress_GPa": [[2.1327, -0.0106, -0.0031], [-0.0106, 2.119, -0.0477], [-0.0031, -0.0477, 0.9486]], "total_site_moment_bohr_magnetons": 0.0, "start_made_by": "relaxation in the learned potential PET-OMat", "start_angstrom": {"symbols": ["Mo", "Mo", "Mo", "Mo", "Mo", "Mo", "Mo", "Mo", "Mo", "Mo", "Mo", "Mo", "Mo", "Mo", "Mo", "Mo", "Mo", "Mo", "Mo", "Mo", "Mo", "Mo", "Mo", "Mo", "Mo", "Mo", "Mo", "Mo", "Mo", "Mo", "Mo", "Mo", "Mo", "Mo", "Mo", "Mo", "Mo", "Mo", "Mo", "Mo", "Mo", "Mo", "Mo", "Mo", "Mo", "Mo", "Mo", "Mo", "Mo", "Mo", "Mo", "Mo", "Mo", "Mo", "Mo", "Mo", "Mo", "Mo", "Mo", "Mo", "Mo", "Mo", "Mo", "Mo", "Mo", "Mo", "Mo", "Mo", "Mo", "Mo", "Mo", "Mo", "Mo", "Mo", "Mo", "Mo", "Mo", "Mo", "Mo", "Mo", "Mo", "Mo", "Mo", "Mo", "Mo", "Mo", "Mo", "Mo", "Mo", "Mo", "Mo", "Mo", "Mo", "Mo", "Mo", "Mo"], "cell": [[8.912657, 0.0, 0.0], [4.456328, 7.718587, 0.0], [-1.931076, 0.771859, 22.430559]], "positions": [[-0.902626, 1.562331, 17.290466], [1.399694, 2.72393, 18.512611], [3.628939, 4.012371, 19.229863], [-0.82497, 1.433999, 20.139424], [1.400977, 2.724007, 21.103054], [3.631038, 4.007791, 21.969558], [1.105023, 0.664023, 0.485486], [3.335085, 1.947806, 1.35199], [5.561031, 3.237814, 2.315621], [1.107122, 0.659443, 3.225182], [3.336367, 1.947883, 3.942433], [5.638687, 3.109482, 5.164578], [1.254547, 2.976905, 16.066221], [5.712955, 8.122096, 15.34456], [3.481143, 1.694458, 14.435229], [1.254851, 2.977047, 13.47698], [5.709964, 8.125701, 12.613772], [3.482292, 1.692371, 11.679407], [1.25377, 2.979443, 10.775637], [1.254262, 0.405406, 9.841272], [3.48121, 1.694767, 8.978065], [1.254918, 2.977355, 8.019815], [1.25127, 0.409011, 7.110484], [3.481514, 1.694908, 6.388823], [1.325538, 5.421625, 17.290466], [3.627858, 6.583223, 18.512611], [5.857103, 7.871664, 19.229863], [1.403195, 5.293293, 20.139424], [3.629141, 6.5833, 21.103054], [5.859202, 7.867084, 21.969558], [3.333187, 4.523316, 0.485486], [5.563249, 5.8071, 1.35199], [7.789195, 7.097108, 2.315621], [3.335286, 4.518736, 3.225182], [5.564531, 5.807177, 3.942433], [7.866851, 6.968776, 5.164578], [3.482712, 6.836199, 16.066221], [3.484791, 4.262803, 15.34456], [5.709307, 5.553752, 14.435229], [3.483015, 6.83634, 13.47698], [3.4818, 4.266408, 12.613772], [5.710456, 5.551664, 11.679407], [3.481934, 6.838736, 10.775637], [3.482426, 4.264699, 9.841272], [5.709375, 5.55406, 8.978065], [3.483082, 6.836649, 8.019815], [3.479435, 4.268304, 7.110484], [5.709678, 5.554202, 6.388823], [3.553702, 1.562331, 17.290466], [5.856023, 2.72393, 18.512611], [8.085267, 4.012371, 19.229863], [3.631359, 1.433999, 20.139424], [5.857305, 2.724007, 21.103054], [8.087367, 4.007791, 21.969558], [5.561351, 0.664023, 0.485486], [7.791413, 1.947806, 1.35199], [10.017359, 3.237814, 2.315621], [5.56345, 0.659443, 3.225182], [7.792695, 1.947883, 3.942433], [10.095016, 3.109482, 5.164578], [5.710876, 2.976905, 16.066221], [10.169283, 8.122096, 15.34456], [7.937472, 1.694458, 14.435229], [5.711179, 2.977047, 13.47698], [10.166292, 8.125701, 12.613772], [7.93862, 1.692371, 11.679407], [5.710098, 2.979443, 10.775637], [5.71059, 0.405406, 9.841272], [7.937539, 1.694767, 8.978065], [5.711246, 2.977355, 8.019815], [5.707599, 0.409011, 7.110484], [7.937842, 1.694908, 6.388823], [5.781867, 5.421625, 17.290466], [8.084187, 6.583223, 18.512611], [10.313432, 7.871664, 19.229863], [5.859523, 5.293293, 20.139424], [8.085469, 6.5833, 21.103054], [10.315531, 7.867084, 21.969558], [7.789516, 4.523316, 0.485486], [10.019577, 5.8071, 1.35199], [12.245523, 7.097108, 2.315621], [7.791615, 4.518736, 3.225182], [10.020859, 5.807177, 3.942433], [12.32318, 6.968776, 5.164578], [7.93904, 6.836199, 16.066221], [7.941119, 4.262803, 15.34456], [10.165636, 5.553752, 14.435229], [7.939343, 6.83634, 13.47698], [7.938128, 4.266408, 12.613772], [10.166784, 5.551664, 11.679407], [7.938262, 6.838736, 10.775637], [7.938754, 4.264699, 9.841272], [10.165703, 5.55406, 8.978065], [7.93941, 6.836649, 8.019815], [7.935763, 4.268304, 7.110484], [10.166006, 5.554202, 6.388823]]}, "relaxed_by_dft_angstrom": {"symbols": ["Mo", "Mo", "Mo", "Mo", "Mo", "Mo", "Mo", "Mo", "Mo", "Mo", "Mo", "Mo", "Mo", "Mo", "Mo", "Mo", "Mo", "Mo", "Mo", "Mo", "Mo", "Mo", "Mo", "Mo", "Mo", "Mo", "Mo", "Mo", "Mo", "Mo", "Mo", "Mo", "Mo", "Mo", "Mo", "Mo", "Mo", "Mo", "Mo", "Mo", "Mo", "Mo", "Mo", "Mo", "Mo", "Mo", "Mo", "Mo", "Mo", "Mo", "Mo", "Mo", "Mo", "Mo", "Mo", "Mo", "Mo", "Mo", "Mo", "Mo", "Mo", "Mo", "Mo", "Mo", "Mo", "Mo", "Mo", "Mo", "Mo", "Mo", "Mo", "Mo", "Mo", "Mo", "Mo", "Mo", "Mo", "Mo", "Mo", "Mo", "Mo", "Mo", "Mo", "Mo", "Mo", "Mo", "Mo", "Mo", "Mo", "Mo", "Mo", "Mo", "Mo", "Mo", "Mo", "Mo"], "cell": [[8.912657, 0.0, 0.0], [4.456328, 7.718587, 0.0], [-1.931076, 0.771859, 22.430559]], "positions": [[-0.900266, 1.562659, 17.299248], [1.403379, 2.722577, 18.505559], [3.626514, 4.017454, 19.21225], [-0.82319, 1.432791, 20.157596], [1.39836, 2.728034, 21.085466], [3.630454, 4.008203, 21.99138], [1.105607, 0.66361, 0.463664], [3.337702, 1.943779, 1.369579], [5.559251, 3.239023, 2.297448], [1.109548, 0.654359, 3.242795], [3.332682, 1.949237, 3.949485], [5.636327, 3.109155, 5.155797], [1.253321, 2.978602, 16.075356], [5.714002, 8.118224, 15.353528], [3.479322, 1.69687, 14.428457], [1.25583, 2.973703, 13.498294], [5.709014, 8.126909, 12.601157], [3.481327, 1.693572, 11.690782], [1.254734, 2.978241, 10.764262], [1.255211, 0.404198, 9.853887], [3.480231, 1.69811, 8.95675], [1.256739, 2.974943, 8.026587], [1.250223, 0.412883, 7.101516], [3.48274, 1.693211, 6.379689], [1.327898, 5.421952, 17.299248], [3.631543, 6.58187, 18.505559], [5.854678, 7.876748, 19.21225], [1.404974, 5.292084, 20.157596], [3.626524, 6.587328, 21.085466], [5.858618, 7.867497, 21.99138], [3.333771, 4.522904, 0.463664], [5.565866, 5.803073, 1.369579], [7.787415, 7.098316, 2.297448], [3.337712, 4.513653, 3.242795], [5.560846, 5.80853, 3.949485], [7.864491, 6.968448, 5.155797], [3.481485, 6.837896, 16.075356], [3.485838, 4.258931, 15.353528], [5.707486, 5.556164, 14.428457], [3.483994, 6.832996, 13.498294], [3.48085, 4.267615, 12.601157], [5.709491, 5.552866, 11.690782], [3.482898, 6.837535, 10.764262], [3.483375, 4.263492, 9.853887], [5.708395, 5.557404, 8.95675], [3.484903, 6.834237, 8.026587], [3.478387, 4.272176, 7.101516], [5.710904, 5.552505, 6.379689], [3.556062, 1.562659, 17.299248], [5.859707, 2.722577, 18.505559], [8.082842, 4.017454, 19.21225], [3.633139, 1.432791, 20.157596], [5.854688, 2.728034, 21.085466], [8.086783, 4.008203, 21.99138], [5.561936, 0.66361, 0.463664], [7.79403, 1.943779, 1.369579], [10.01558, 3.239023, 2.297448], [5.565876, 0.654359, 3.242795], [7.789011, 1.949237, 3.949485], [10.092656, 3.109155, 5.155797], [5.70965, 2.978602, 16.075356], [10.17033, 8.118224, 15.353528], [7.935651, 1.69687, 14.428457], [5.712159, 2.973703, 13.498294], [10.165342, 8.126909, 12.601157], [7.937656, 1.693572, 11.690782], [5.711063, 2.978241, 10.764262], [5.71154, 0.404198, 9.853887], [7.936559, 1.69811, 8.95675], [5.713068, 2.974943, 8.026587], [5.706552, 0.412883, 7.101516], [7.939069, 1.693211, 6.379689], [5.784226, 5.421952, 17.299248], [8.087871, 6.58187, 18.505559], [10.311006, 7.876748, 19.21225], [5.861303, 5.292084, 20.157596], [8.082852, 6.587328, 21.085466], [10.314947, 7.867497, 21.99138], [7.7901, 4.522904, 0.463664], [10.022194, 5.803073, 1.369579], [12.243744, 7.098316, 2.297448], [7.79404, 4.513653, 3.242795], [10.017175, 5.80853, 3.949485], [12.32082, 6.968448, 5.155797], [7.937814, 6.837896, 16.075356], [7.942166, 4.258931, 15.353528], [10.163815, 5.556164, 14.428457], [7.940323, 6.832996, 13.498294], [7.937178, 4.267615, 12.601157], [10.16582, 5.552866, 11.690782], [7.939227, 6.837535, 10.764262], [7.939704, 4.263492, 9.853887], [10.164723, 5.557404, 8.95675], [7.941232, 6.834237, 8.026587], [7.934716, 4.272176, 7.101516], [10.167233, 5.552505, 6.379689]]}}, {"cell": "Σ3(111) tilt boundary with one Be", "site": "interstitial, 11 neighbours at 2.22–2.89 Å and the next at 3.86", "energy_from_the_grain_eV": -1.444, "k_mesh": [5, 5, 2], "energy_eV": -476965.6071981499, "stress_GPa": [[1.6543, 0.0023, 0.1994], [0.0023, 1.6558, -0.334], [0.1994, -0.334, -0.988]], "total_site_moment_bohr_magnetons": 0.0, "start_made_by": "relaxation in the learned potential PET-OMat", "start_angstrom": {"symbols": ["Mo", "Mo", "Mo", "Mo", "Mo", "Mo", "Mo", "Mo", "Mo", "Mo", "Mo", "Mo", "Mo", "Mo", "Mo", "Mo", "Mo", "Mo", "Mo", "Mo", "Mo", "Mo", "Mo", "Mo", "Mo", "Mo", "Mo", "Mo", "Mo", "Mo", "Mo", "Mo", "Mo", "Mo", "Mo", "Mo", "Mo", "Mo", "Mo", "Mo", "Mo", "Mo", "Mo", "Mo", "Mo", "Mo", "Mo", "Mo", "Mo", "Mo", "Mo", "Mo", "Mo", "Mo", "Mo", "Mo", "Mo", "Mo", "Mo", "Mo", "Mo", "Mo", "Mo", "Mo", "Mo", "Mo", "Mo", "Mo", "Mo", "Mo", "Mo", "Mo", "Mo", "Mo", "Mo", "Mo", "Mo", "Mo", "Mo", "Mo", "Mo", "Mo", "Mo", "Mo", "Mo", "Mo", "Mo", "Mo", "Mo", "Mo", "Mo", "Mo", "Mo", "Mo", "Mo", "Mo", "Be"], "cell": [[8.912657, 0.0, 0.0], [4.456328, 7.718587, 0.0], [-1.931076, 0.771859, 22.430559]], "positions": [[-0.902671, 1.576876, 17.314747], [1.416252, 2.701088, 18.51093], [3.641546, 3.999512, 19.2076], [-0.809073, 1.412039, 20.159109], [1.413716, 2.697608, 21.079889], [3.651037, 3.981938, 21.979608], [1.12717, 0.634569, 0.461956], [3.355527, 1.893812, 1.352845], [5.604231, 3.195547, 2.261441], [1.132395, 0.624044, 3.254918], [3.354217, 1.947214, 3.943735], [5.62523, 3.129994, 5.176353], [1.23511, 3.027926, 16.097982], [5.697548, 8.16757, 15.387366], [3.460758, 1.747066, 14.463053], [1.23509, 3.02518, 13.532281], [5.688749, 8.181538, 12.637668], [3.460289, 1.742559, 11.73473], [1.228194, 3.032735, 10.811549], [1.23719, 0.461675, 9.893511], [3.457073, 1.735121, 9.003089], [1.208897, 3.024223, 8.097225], [1.230423, 0.474903, 7.125063], [3.456121, 1.797239, 6.399087], [1.326156, 5.436254, 17.315995], [3.647696, 6.565569, 18.510699], [5.868429, 7.859401, 19.209367], [1.419641, 5.271733, 20.142431], [3.649139, 6.569306, 21.080353], [5.875502, 7.842502, 21.984906], [3.35041, 4.498278, 0.385707], [5.603675, 5.788423, 1.356247], [7.808868, 7.065523, 2.320927], [3.355519, 4.488256, 2.983918], [5.5515, 5.758093, 3.955592], [7.861203, 6.98406, 5.174762], [3.463489, 6.887721, 16.09754], [3.469899, 4.307794, 15.387766], [5.690431, 5.608795, 14.463062], [3.465012, 6.887717, 13.532195], [3.461113, 4.321786, 12.650462], [5.694473, 5.612205, 11.735175], [3.461106, 6.900472, 10.811788], [3.46103, 4.32124, 9.967527], [5.704883, 5.628362, 9.005844], [3.459993, 6.924235, 8.100819], [3.454238, 4.333651, 7.394524], [5.652411, 5.601107, 6.408895], [3.554696, 1.576356, 17.31538], [5.87246, 2.704458, 18.513613], [8.094929, 3.999359, 19.207741], [3.648769, 1.411834, 20.159054], [5.87028, 2.70576, 21.0875], [8.099725, 3.982046, 21.980085], [5.576669, 0.634069, 0.461223], [7.811944, 1.918148, 1.372224], [10.011156, 3.19698, 2.265098], [5.58469, 0.624706, 3.255819], [7.811093, 1.920569, 3.961645], [10.103219, 3.133011, 5.173539], [5.692781, 3.027188, 16.09933], [10.153837, 8.167713, 15.386705], [7.917181, 1.748798, 14.460462], [5.694643, 3.025358, 13.532582], [10.145599, 8.181794, 12.637676], [7.916618, 1.749678, 11.72729], [5.693949, 3.032907, 10.811085], [5.683345, 0.462517, 9.893563], [7.91341, 1.757777, 8.99028], [5.711123, 3.024701, 8.093647], [5.679092, 0.475532, 7.126429], [7.913999, 1.756912, 6.405799], [5.782713, 5.435639, 17.31537], [8.097736, 6.565469, 18.511277], [10.324679, 7.861026, 19.208277], [5.876403, 5.270199, 20.158871], [8.091063, 6.569347, 21.081321], [10.331655, 7.848047, 21.98123], [7.80872, 4.501198, 0.460576], [10.019812, 5.788704, 1.359762], [12.263031, 7.096744, 2.269514], [7.814756, 4.489366, 3.255552], [10.070105, 5.758616, 3.966885], [12.317274, 6.970488, 5.174065], [7.92036, 6.887264, 16.098263], [7.925575, 4.308161, 15.386844], [10.14372, 5.608911, 14.463002], [7.920929, 6.885845, 13.530932], [7.917042, 4.321464, 12.637745], [10.138668, 5.612314, 11.736297], [7.916811, 6.895407, 10.808205], [7.916107, 4.328301, 9.892949], [10.120847, 5.628993, 9.010644], [7.914008, 6.900445, 8.041266], [7.909875, 4.338723, 7.12603], [10.164474, 5.604836, 6.421587], [3.415743, 4.412158, 5.184329]]}, "relaxed_by_dft_angstrom": {"symbols": ["Mo", "Mo", "Mo", "Mo", "Mo", "Mo", "Mo", "Mo", "Mo", "Mo", "Mo", "Mo", "Mo", "Mo", "Mo", "Mo", "Mo", "Mo", "Mo", "Mo", "Mo", "Mo", "Mo", "Mo", "Mo", "Mo", "Mo", "Mo", "Mo", "Mo", "Mo", "Mo", "Mo", "Mo", "Mo", "Mo", "Mo", "Mo", "Mo", "Mo", "Mo", "Mo", "Mo", "Mo", "Mo", "Mo", "Mo", "Mo", "Mo", "Mo", "Mo", "Mo", "Mo", "Mo", "Mo", "Mo", "Mo", "Mo", "Mo", "Mo", "Mo", "Mo", "Mo", "Mo", "Mo", "Mo", "Mo", "Mo", "Mo", "Mo", "Mo", "Mo", "Mo", "Mo", "Mo", "Mo", "Mo", "Mo", "Mo", "Mo", "Mo", "Mo", "Mo", "Mo", "Mo", "Mo", "Mo", "Mo", "Mo", "Mo", "Mo", "Mo", "Mo", "Mo", "Mo", "Mo", "Be"], "cell": [[8.912657, 0.0, 0.0], [4.456328, 7.718587, 0.0], [-1.931076, 0.771859, 22.430559]], "positions": [[-0.901275, 1.576996, 17.316039], [1.420449, 2.692979, 18.505395], [3.646532, 3.992832, 19.200391], [-0.805525, 1.40484, 20.14826], [1.417585, 2.695138, 21.077321], [3.654184, 3.974646, 21.971304], [1.131781, 0.627004, 0.457244], [3.358581, 1.887455, 1.342959], [5.608672, 3.187971, 2.256891], [1.131408, 0.621025, 3.245941], [3.36546, 1.939169, 3.938066], [5.621134, 3.133825, 5.165229], [1.232168, 3.033223, 16.097837], [5.696117, 8.171526, 15.397978], [3.458196, 1.751521, 14.469618], [1.233145, 3.028592, 13.535074], [5.686209, 8.186349, 12.645225], [3.457098, 1.749204, 11.73735], [1.225277, 3.039132, 10.821076], [1.232345, 0.468688, 9.900561], [3.452902, 1.737626, 9.016834], [1.205551, 3.03321, 8.101446], [1.215603, 0.485448, 7.137215], [3.446231, 1.794975, 6.402445], [1.325154, 5.439238, 17.313091], [3.65297, 6.557336, 18.505307], [5.871392, 7.853971, 19.202329], [1.422895, 5.264676, 20.131413], [3.649832, 6.560698, 21.077809], [5.879283, 7.835363, 21.973635], [3.35557, 4.490197, 0.394341], [5.609064, 5.785622, 1.344783], [7.814508, 7.057981, 2.318527], [3.359664, 4.484286, 2.969328], [5.565769, 5.745827, 3.950928], [7.862099, 6.986532, 5.175766], [3.459794, 6.892133, 16.097124], [3.468532, 4.31197, 15.396833], [5.688558, 5.614228, 14.469089], [3.463386, 6.892046, 13.534315], [3.457816, 4.327018, 12.656793], [5.690147, 5.616837, 11.737659], [3.457259, 6.905657, 10.821359], [3.456869, 4.327743, 9.964498], [5.701341, 5.633237, 9.019066], [3.45502, 6.93291, 8.106294], [3.451943, 4.336452, 7.398566], [5.650468, 5.619247, 6.41605], [3.554458, 1.577713, 17.313765], [5.876044, 2.696313, 18.509315], [8.09885, 3.992776, 19.198834], [3.652904, 1.404965, 20.148919], [5.874679, 2.698861, 21.08292], [8.105488, 3.97481, 21.970979], [5.58077, 0.626193, 0.455989], [7.816235, 1.909649, 1.364517], [10.020324, 3.190523, 2.262723], [5.595365, 0.619924, 3.243867], [7.821283, 1.905308, 3.95531], [10.103492, 3.135003, 5.173371], [5.691246, 3.031171, 16.099044], [10.15273, 8.172444, 15.393974], [7.915498, 1.753462, 14.466002], [5.692384, 3.029117, 13.536419], [10.141673, 8.186703, 12.644138], [7.912984, 1.755853, 11.730518], [5.687995, 3.039788, 10.820214], [5.678963, 0.468983, 9.899622], [7.908314, 1.763555, 9.000081], [5.700863, 3.035243, 8.098044], [5.680043, 0.486505, 7.134362], [7.903775, 1.772439, 6.410075], [5.782959, 5.438139, 17.313236], [8.097199, 6.559496, 18.507969], [10.329105, 7.85602, 19.198495], [5.879768, 5.26163, 20.149433], [8.098093, 6.560528, 21.078856], [10.336097, 7.837305, 21.970025], [7.813302, 4.493946, 0.455594], [10.019298, 5.786273, 1.346621], [12.26858, 7.082055, 2.266817], [7.82007, 4.474952, 3.240009], [10.07112, 5.749403, 3.967074], [12.318091, 6.972513, 5.181149], [7.921285, 6.889643, 16.09973], [7.923715, 4.311791, 15.39401], [10.141748, 5.613291, 14.468176], [7.918451, 6.890186, 13.536392], [7.913735, 4.327539, 12.643875], [10.137018, 5.616957, 11.738096], [7.913139, 6.901328, 10.815877], [7.911669, 4.334526, 9.898802], [10.118671, 5.632479, 9.021565], [7.90833, 6.908367, 8.044468], [7.903931, 4.337009, 7.133227], [10.159226, 5.617142, 6.432091], [3.408023, 4.415899, 5.183609]]}}, {"cell": "Σ3(111) tilt boundary with one Be", "site": "in place of one Mo, 0.2 Å from site 1, with like sites only 2.45 Å apart, 11 neighbours at 2.39–3.08 Å and the next at 4.04", "energy_from_the_grain_eV": -1.118, "k_mesh": [5, 5, 2], "energy_eV": -471997.6993093472, "stress_GPa": [[3.3754, -0.0228, 0.0191], [-0.0228, 3.208, 0.0022], [0.0191, 0.0022, 2.6332]], "total_site_moment_bohr_magnetons": 0.0, "start_made_by": "relaxation in the learned potential PET-OMat", "start_angstrom": {"symbols": ["Mo", "Mo", "Mo", "Mo", "Mo", "Mo", "Mo", "Mo", "Mo", "Mo", "Mo", "Mo", "Mo", "Mo", "Mo", "Mo", "Mo", "Mo", "Mo", "Mo", "Mo", "Mo", "Mo", "Mo", "Mo", "Mo", "Mo", "Mo", "Mo", "Mo", "Mo", "Mo", "Mo", "Mo", "Mo", "Mo", "Mo", "Mo", "Mo", "Mo", "Mo", "Mo", "Mo", "Mo", "Mo", "Mo", "Mo", "Mo", "Mo", "Mo", "Mo", "Mo", "Mo", "Mo", "Mo", "Mo", "Mo", "Mo", "Mo", "Mo", "Mo", "Mo", "Mo", "Mo", "Mo", "Mo", "Mo", "Mo", "Mo", "Mo", "Mo", "Mo", "Mo", "Mo", "Mo", "Mo", "Mo", "Mo", "Mo", "Mo", "Mo", "Mo", "Be", "Mo", "Mo", "Mo", "Mo", "Mo", "Mo", "Mo", "Mo", "Mo", "Mo", "Mo", "Mo", "Mo"], "cell": [[8.912657, 0.0, 0.0], [4.456328, 7.718587, 0.0], [-1.931076, 0.771859, 22.430559]], "positions": [[-0.898041, 1.567047, 17.31532], [1.41344, 2.741848, 18.527359], [3.637546, 4.035108, 19.241524], [-0.811631, 1.450504, 20.188182], [1.406378, 2.743648, 21.120772], [3.643346, 4.025258, 22.029723], [1.119698, 0.677201, 0.533104], [3.351897, 1.964764, 1.408607], [5.575254, 3.257125, 2.334657], [1.125589, 0.663917, 3.278956], [3.358858, 1.973379, 3.962068], [5.637835, 3.109684, 5.181195], [1.24678, 2.971656, 16.084682], [5.706291, 8.112051, 15.349029], [3.471617, 1.689919, 14.423926], [1.247923, 2.96901, 13.491734], [5.700047, 8.119862, 12.588909], [3.471418, 1.686819, 11.677054], [1.245685, 2.979825, 10.740589], [1.243657, 0.399508, 9.829859], [3.47076, 1.697245, 8.940094], [1.246932, 2.995863, 7.982107], [1.239914, 0.406537, 7.092191], [3.475561, 1.663998, 6.37368], [1.329801, 5.426923, 17.311859], [3.6418, 6.600945, 18.527528], [5.8674, 7.893476, 19.247157], [1.417159, 5.309437, 20.191472], [3.638004, 6.608492, 21.120494], [5.870713, 7.885396, 22.030203], [3.351123, 4.537068, 0.505254], [5.579041, 5.813741, 1.409706], [7.863178, 7.081498, 2.372988], [3.308024, 4.554584, 3.3362], [5.57295, 5.818952, 3.958654], [7.919525, 6.939609, 5.157869], [3.474853, 6.830724, 16.084577], [3.478867, 4.252179, 15.35314], [5.699632, 5.548237, 14.423946], [3.474368, 6.824778, 13.49238], [3.471343, 4.261357, 12.587458], [5.699891, 5.546473, 11.675892], [3.467709, 6.826257, 10.739844], [3.467212, 4.259705, 9.827847], [5.696913, 5.544696, 8.937406], [3.455522, 6.811103, 7.987541], [3.429781, 4.283606, 7.031429], [5.709737, 5.55017, 6.373196], [3.557541, 1.567703, 17.311272], [5.870528, 2.741901, 18.528318], [8.093733, 4.036851, 19.245459], [3.644633, 1.451494, 20.190263], [5.869928, 2.743609, 21.121655], [8.098857, 4.022993, 22.029681], [5.574833, 0.687044, 0.506926], [7.806597, 1.965619, 1.410992], [10.027849, 3.310435, 2.368404], [5.575715, 0.638733, 3.322937], [7.788452, 1.973174, 3.964435], [10.095689, 3.076882, 5.158188], [5.70243, 2.971752, 16.086063], [10.1641, 8.111854, 15.352165], [7.927527, 1.689933, 14.424924], [5.703598, 2.96739, 13.49423], [10.156922, 8.11849, 12.58895], [7.928867, 1.68644, 11.678632], [5.700882, 2.972129, 10.750303], [5.702414, 0.392073, 9.835623], [7.926327, 1.695161, 8.942781], [5.700597, 2.972071, 8.010913], [5.698641, 0.390121, 7.083313], [7.927547, 1.671443, 6.375588], [5.785975, 5.427427, 17.311218], [8.098297, 6.600606, 18.520636], [10.320146, 7.893712, 19.246474], [5.872288, 5.309568, 20.191798], [8.094588, 6.604336, 21.115199], [10.328069, 7.886264, 22.030164], [7.79873, 4.537394, 0.507202], [10.036083, 5.815681, 1.390704], [12.199046, 7.084822, 2.370331], [7.851637, 4.562974, 3.348528], [10.040957, 5.854568, 3.760638], [12.293811, 6.95122, 5.148116], [7.931191, 6.831083, 16.080927], [7.935268, 4.25151, 15.352926], [10.155988, 5.548421, 14.423535], [7.933465, 6.825072, 13.490445], [7.929431, 4.261116, 12.587913], [10.156902, 5.545718, 11.668813], [7.934401, 6.827527, 10.740626], [7.935318, 4.258517, 9.831705], [10.153232, 5.550586, 8.879243], [7.945597, 6.815046, 7.997185], [7.954471, 4.276342, 7.049446], [10.136832, 5.581195, 6.105767]]}, "relaxed_by_dft_angstrom": {"symbols": ["Mo", "Mo", "Mo", "Mo", "Mo", "Mo", "Mo", "Mo", "Mo", "Mo", "Mo", "Mo", "Mo", "Mo", "Mo", "Mo", "Mo", "Mo", "Mo", "Mo", "Mo", "Mo", "Mo", "Mo", "Mo", "Mo", "Mo", "Mo", "Mo", "Mo", "Mo", "Mo", "Mo", "Mo", "Mo", "Mo", "Mo", "Mo", "Mo", "Mo", "Mo", "Mo", "Mo", "Mo", "Mo", "Mo", "Mo", "Mo", "Mo", "Mo", "Mo", "Mo", "Mo", "Mo", "Mo", "Mo", "Mo", "Mo", "Mo", "Mo", "Mo", "Mo", "Mo", "Mo", "Mo", "Mo", "Mo", "Mo", "Mo", "Mo", "Mo", "Mo", "Mo", "Mo", "Mo", "Mo", "Mo", "Mo", "Mo", "Mo", "Mo", "Mo", "Be", "Mo", "Mo", "Mo", "Mo", "Mo", "Mo", "Mo", "Mo", "Mo", "Mo", "Mo", "Mo", "Mo"], "cell": [[8.912657, 0.0, 0.0], [4.456328, 7.718587, 0.0], [-1.931076, 0.771859, 22.430559]], "positions": [[-0.899722, 1.569016, 17.307208], [1.407514, 2.749914, 18.530715], [3.632397, 4.043372, 19.253158], [-0.81772, 1.463592, 20.192352], [1.400315, 2.757361, 21.124299], [3.636989, 4.038486, 22.040367], [1.113577, 0.689254, 0.53835], [3.335035, 1.968955, 1.412581], [5.567575, 3.269422, 2.32238], [1.114729, 0.679036, 3.323143], [3.352525, 1.999179, 3.968119], [5.634478, 3.118378, 5.170162], [1.25096, 2.960877, 16.086395], [5.711187, 8.102694, 15.345866], [3.474426, 1.680824, 14.419954], [1.253087, 2.959511, 13.491253], [5.703754, 8.111038, 12.587297], [3.478226, 1.675695, 11.674612], [1.24956, 2.970774, 10.742193], [1.248183, 0.389607, 9.830993], [3.471682, 1.686542, 8.938665], [1.255847, 2.978906, 7.974111], [1.246052, 0.391623, 7.08659], [3.483705, 1.634086, 6.369677], [1.329139, 5.42767, 17.305954], [3.637821, 6.613907, 18.529932], [5.860792, 7.903682, 19.259896], [1.412652, 5.320874, 20.187135], [3.631232, 6.617618, 21.122347], [5.861831, 7.898639, 22.022743], [3.340613, 4.555286, 0.499231], [5.573629, 5.841171, 1.41364], [7.851478, 7.101239, 2.386869], [3.311753, 4.566778, 3.312568], [5.56143, 5.829162, 3.968378], [7.936154, 6.929702, 5.1735], [3.479312, 6.820952, 16.084571], [3.482825, 4.243504, 15.350838], [5.703109, 5.539104, 14.419411], [3.480898, 6.816328, 13.491982], [3.477585, 4.251534, 12.587392], [5.7058, 5.535488, 11.673522], [3.471183, 6.818955, 10.741664], [3.470491, 4.247277, 9.830716], [5.701988, 5.538422, 8.93753], [3.466545, 6.796886, 7.986768], [3.452914, 4.259885, 7.020744], [5.724397, 5.542975, 6.375711], [3.558365, 1.568292, 17.310516], [5.865456, 2.751796, 18.530622], [8.087398, 4.044659, 19.254379], [3.639386, 1.46298, 20.187738], [5.864761, 2.75579, 21.125376], [8.094367, 4.036034, 22.026685], [5.566363, 0.695242, 0.497162], [7.807593, 1.971992, 1.412468], [10.018796, 3.322086, 2.371846], [5.561776, 0.665071, 3.325034], [7.778835, 1.994251, 3.964903], [10.097203, 3.110169, 5.160344], [5.707894, 2.960573, 16.08442], [10.168128, 8.10285, 15.344947], [7.933782, 1.679916, 14.421648], [5.707524, 2.960322, 13.491676], [10.161354, 8.112619, 12.590607], [7.932268, 1.676225, 11.676711], [5.705439, 2.963076, 10.743036], [5.709045, 0.37848, 9.83576], [7.936636, 1.684406, 8.941958], [5.707134, 2.955335, 8.011671], [5.708308, 0.387246, 7.091367], [7.937642, 1.651194, 6.367685], [5.7866, 5.427173, 17.311063], [8.092106, 6.611979, 18.517139], [10.315817, 7.904548, 19.255949], [5.86647, 5.320983, 20.189268], [8.089621, 6.614549, 21.110351], [10.324748, 7.89771, 22.024324], [7.794734, 4.556394, 0.499139], [10.023797, 5.837482, 1.36083], [12.193779, 7.106005, 2.37728], [7.828126, 4.575932, 3.335195], [10.042865, 5.844002, 3.749885], [12.27725, 6.942109, 5.159165], [7.936171, 6.820558, 16.074524], [7.939811, 4.242139, 15.347828], [10.16169, 5.537802, 14.418989], [7.936375, 6.816932, 13.488735], [7.931291, 4.251051, 12.588848], [10.161636, 5.536806, 11.668937], [7.940019, 6.818916, 10.743398], [7.94451, 4.245557, 9.833294], [10.161109, 5.536264, 8.895815], [7.95068, 6.801184, 8.001734], [7.950308, 4.253971, 7.049164], [10.142338, 5.571354, 6.128019]]}}, {"cell": "clean Σ5(310) tilt boundary", "k_mesh": [4, 3, 2], "energy_eV": -536478.7036538422, "stress_GPa": [[3.341, 0.0, -0.0], [0.0, 1.9473, -0.0], [-0.0, -0.0, 0.4191]], "total_site_moment_bohr_magnetons": 0.0, "start_made_by": "relaxation in the learned potential PET-OMat", "start_angstrom": {"symbols": ["Mo", "Mo", "Mo", "Mo", "Mo", "Mo", "Mo", "Mo", "Mo", "Mo", "Mo", "Mo", "Mo", "Mo", "Mo", "Mo", "Mo", "Mo", "Mo", "Mo", "Mo", "Mo", "Mo", "Mo", "Mo", "Mo", "Mo", "Mo", "Mo", "Mo", "Mo", "Mo", "Mo", "Mo", "Mo", "Mo", "Mo", "Mo", "Mo", "Mo", "Mo", "Mo", "Mo", "Mo", "Mo", "Mo", "Mo", "Mo", "Mo", "Mo", "Mo", "Mo", "Mo", "Mo", "Mo", "Mo", "Mo", "Mo", "Mo", "Mo", "Mo", "Mo", "Mo", "Mo", "Mo", "Mo", "Mo", "Mo", "Mo", "Mo", "Mo", "Mo", "Mo", "Mo", "Mo", "Mo", "Mo", "Mo", "Mo", "Mo", "Mo", "Mo", "Mo", "Mo", "Mo", "Mo", "Mo", "Mo", "Mo", "Mo", "Mo", "Mo", "Mo", "Mo", "Mo", "Mo", "Mo", "Mo", "Mo", "Mo", "Mo", "Mo", "Mo", "Mo", "Mo", "Mo", "Mo", "Mo"], "cell": [[9.4533, 0.0, 0.0], [0.0, 9.964653, 0.0], [0.0, 0.0, 18.447028]], "positions": [[1.595761, 3.231498, 14.533209], [3.253524, 1.236072, 15.439747], [3.229547, 4.246029, 16.446156], [1.664673, 2.236497, 17.459469], [0.089123, 0.262707, 18.42249], [3.229547, 3.235501, 0.988775], [1.677974, 1.263132, 1.995184], [1.595761, 4.250032, 2.901722], [3.5426, 2.213315, 4.105708], [1.96705, 0.285889, 13.329222], [2.338338, 3.231498, 12.125236], [0.680576, 1.236072, 11.218698], [3.855652, 4.246029, 10.212289], [2.269427, 2.236497, 9.198976], [0.693877, 0.262707, 8.235955], [3.855652, 3.235501, 7.222642], [2.256126, 1.263132, 6.216233], [2.338338, 4.250032, 5.309695], [3.171311, 8.213825, 14.533209], [4.829074, 6.218399, 15.439747], [4.805097, 9.228356, 16.446156], [3.240223, 7.218823, 17.459469], [1.664673, 5.245033, 18.42249], [4.805097, 8.217828, 0.988775], [3.253524, 6.245458, 1.995184], [3.171311, 9.232358, 2.901722], [5.11815, 7.195641, 4.105708], [3.5426, 5.268216, 13.329222], [3.913888, 8.213825, 12.125236], [2.256126, 6.218399, 11.218698], [5.431202, 9.228356, 10.212289], [3.844977, 7.218823, 9.198976], [2.269427, 5.245033, 8.235955], [5.431202, 8.217828, 7.222642], [3.831676, 6.245458, 6.216233], [3.913888, 9.232358, 5.309695], [4.746861, 3.231498, 14.533209], [6.404624, 1.236072, 15.439747], [6.380647, 4.246029, 16.446156], [4.815773, 2.236497, 17.459469], [3.240223, 0.262707, 18.42249], [6.380647, 3.235501, 0.988775], [4.829074, 1.263132, 1.995184], [4.746861, 4.250032, 2.901722], [6.6937, 2.213315, 4.105708], [5.11815, 0.285889, 13.329222], [5.489438, 3.231498, 12.125236], [3.831676, 1.236072, 11.218698], [7.006752, 4.246029, 10.212289], [5.420527, 2.236497, 9.198976], [3.844977, 0.262707, 8.235955], [7.006752, 3.235501, 7.222642], [5.407226, 1.263132, 6.216233], [5.489438, 4.250032, 5.309695], [6.322411, 8.213825, 14.533209], [7.980174, 6.218399, 15.439747], [7.956197, 9.228356, 16.446156], [6.391323, 7.218823, 17.459469], [4.815773, 5.245033, 18.42249], [7.956197, 8.217828, 0.988775], [6.404624, 6.245458, 1.995184], [6.322411, 9.232358, 2.901722], [8.26925, 7.195641, 4.105708], [6.6937, 5.268216, 13.329222], [7.064988, 8.213825, 12.125236], [5.407226, 6.218399, 11.218698], [8.582302, 9.228356, 10.212289], [6.996077, 7.218823, 9.198976], [5.420527, 5.245033, 8.235955], [8.582302, 8.217828, 7.222642], [6.982776, 6.245458, 6.216233], [7.064988, 9.232358, 5.309695], [7.897961, 3.231498, 14.533209], [0.102424, 1.236072, 15.439747], [0.078447, 4.246029, 16.446156], [7.966873, 2.236497, 17.459469], [6.391323, 0.262707, 18.42249], [0.078447, 3.235501, 0.988775], [7.980174, 1.263132, 1.995184], [7.897961, 4.250032, 2.901722], [0.3915, 2.213315, 4.105708], [8.26925, 0.285889, 13.329222], [8.640538, 3.231498, 12.125236], [6.982776, 1.236072, 11.218698], [0.704552, 4.246029, 10.212289], [8.571627, 2.236497, 9.198976], [6.996077, 0.262707, 8.235955], [0.704552, 3.235501, 7.222642], [8.558326, 1.263132, 6.216233], [8.640538, 4.250032, 5.309695], [0.020211, 8.213825, 14.533209], [1.677974, 6.218399, 15.439747], [1.653997, 9.228356, 16.446156], [0.089123, 7.218823, 17.459469], [7.966873, 5.245033, 18.42249], [1.653997, 8.217828, 0.988775], [0.102424, 6.245458, 1.995184], [0.020211, 9.232358, 2.901722], [1.96705, 7.195641, 4.105708], [0.3915, 5.268216, 13.329222], [0.762788, 8.213825, 12.125236], [8.558326, 6.218399, 11.218698], [2.280102, 9.228356, 10.212289], [0.693877, 7.218823, 9.198976], [8.571627, 5.245033, 8.235955], [2.280102, 8.217828, 7.222642], [0.680576, 6.245458, 6.216233], [0.762788, 9.232358, 5.309695]]}, "relaxed_by_dft_angstrom": {"symbols": ["Mo", "Mo", "Mo", "Mo", "Mo", "Mo", "Mo", "Mo", "Mo", "Mo", "Mo", "Mo", "Mo", "Mo", "Mo", "Mo", "Mo", "Mo", "Mo", "Mo", "Mo", "Mo", "Mo", "Mo", "Mo", "Mo", "Mo", "Mo", "Mo", "Mo", "Mo", "Mo", "Mo", "Mo", "Mo", "Mo", "Mo", "Mo", "Mo", "Mo", "Mo", "Mo", "Mo", "Mo", "Mo", "Mo", "Mo", "Mo", "Mo", "Mo", "Mo", "Mo", "Mo", "Mo", "Mo", "Mo", "Mo", "Mo", "Mo", "Mo", "Mo", "Mo", "Mo", "Mo", "Mo", "Mo", "Mo", "Mo", "Mo", "Mo", "Mo", "Mo", "Mo", "Mo", "Mo", "Mo", "Mo", "Mo", "Mo", "Mo", "Mo", "Mo", "Mo", "Mo", "Mo", "Mo", "Mo", "Mo", "Mo", "Mo", "Mo", "Mo", "Mo", "Mo", "Mo", "Mo", "Mo", "Mo", "Mo", "Mo", "Mo", "Mo", "Mo", "Mo", "Mo", "Mo", "Mo", "Mo"], "cell": [[9.4533, 0.0, 0.0], [0.0, 9.964653, 0.0], [0.0, 0.0, 18.447028]], "positions": [[1.545399, 3.231397, 14.525687], [3.215386, 1.236383, 15.444027], [3.210681, 4.246553, 16.451432], [1.638104, 2.239576, 17.453276], [0.062554, 0.259628, 18.428683], [3.210681, 3.234977, 0.983498], [1.639836, 1.262821, 1.990903], [1.545399, 4.250133, 2.909244], [3.5426, 2.216938, 4.105708], [1.96705, 0.282266, 13.329222], [2.388701, 3.231397, 12.132758], [0.718713, 1.236383, 11.214417], [3.874518, 4.246553, 10.207012], [2.295996, 2.239576, 9.205169], [0.720446, 0.259628, 8.229762], [3.874518, 3.234977, 7.227918], [2.294263, 1.262821, 6.220513], [2.388701, 4.250133, 5.302173], [3.120949, 8.213724, 14.525687], [4.790936, 6.218709, 15.444027], [4.786231, 9.22888, 16.451432], [3.213654, 7.221902, 17.453276], [1.638104, 5.241955, 18.428683], [4.786231, 8.217304, 0.983498], [3.215386, 6.245147, 1.990903], [3.120949, 9.23246, 2.909244], [5.11815, 7.199264, 4.105708], [3.5426, 5.264593, 13.329222], [3.964251, 8.213724, 12.132758], [2.294263, 6.218709, 11.214417], [5.450068, 9.22888, 10.207012], [3.871546, 7.221902, 9.205169], [2.295996, 5.241955, 8.229762], [5.450068, 8.217304, 7.227918], [3.869813, 6.245147, 6.220513], [3.964251, 9.23246, 5.302173], [4.696499, 3.231397, 14.525687], [6.366486, 1.236383, 15.444027], [6.361781, 4.246553, 16.451432], [4.789204, 2.239576, 17.453276], [3.213654, 0.259628, 18.428683], [6.361781, 3.234977, 0.983498], [4.790936, 1.262821, 1.990903], [4.696499, 4.250133, 2.909244], [6.6937, 2.216938, 4.105708], [5.11815, 0.282266, 13.329222], [5.539801, 3.231397, 12.132758], [3.869813, 1.236383, 11.214417], [7.025618, 4.246553, 10.207012], [5.447096, 2.239576, 9.205169], [3.871546, 0.259628, 8.229762], [7.025618, 3.234977, 7.227918], [5.445363, 1.262821, 6.220513], [5.539801, 4.250133, 5.302173], [6.272049, 8.213724, 14.525687], [7.942036, 6.218709, 15.444027], [7.937331, 9.22888, 16.451432], [6.364754, 7.221902, 17.453276], [4.789204, 5.241955, 18.428683], [7.937331, 8.217304, 0.983498], [6.366486, 6.245147, 1.990903], [6.272049, 9.23246, 2.909244], [8.26925, 7.199264, 4.105708], [6.6937, 5.264593, 13.329222], [7.115351, 8.213724, 12.132758], [5.445363, 6.218709, 11.214417], [8.601168, 9.22888, 10.207012], [7.022646, 7.221902, 9.205169], [5.447096, 5.241955, 8.229762], [8.601168, 8.217304, 7.227918], [7.020913, 6.245147, 6.220513], [7.115351, 9.23246, 5.302173], [7.847599, 3.231397, 14.525687], [0.064286, 1.236383, 15.444027], [0.059581, 4.246553, 16.451432], [7.940304, 2.239576, 17.453276], [6.364754, 0.259628, 18.428683], [0.059581, 3.234977, 0.983498], [7.942036, 1.262821, 1.990903], [7.847599, 4.250133, 2.909244], [0.3915, 2.216938, 4.105708], [8.26925, 0.282266, 13.329222], [8.690901, 3.231397, 12.132758], [7.020913, 1.236383, 11.214417], [0.723418, 4.246553, 10.207012], [8.598196, 2.239576, 9.205169], [7.022646, 0.259628, 8.229762], [0.723418, 3.234977, 7.227918], [8.596463, 1.262821, 6.220513], [8.690901, 4.250133, 5.302173], [-0.030151, 8.213724, 14.525687], [1.639836, 6.218709, 15.444027], [1.635131, 9.22888, 16.451432], [0.062554, 7.221902, 17.453276], [7.940304, 5.241955, 18.428683], [1.635131, 8.217304, 0.983498], [0.064286, 6.245147, 1.990903], [-0.030151, 9.23246, 2.909244], [1.96705, 7.199264, 4.105708], [0.3915, 5.264593, 13.329222], [0.813151, 8.213724, 12.132758], [8.596463, 6.218709, 11.214417], [2.298968, 9.22888, 10.207012], [0.720446, 7.221902, 9.205169], [8.598196, 5.241955, 8.229762], [2.298968, 8.217304, 7.227918], [0.718713, 6.245147, 6.220513], [0.813151, 9.23246, 5.302173]]}}, {"cell": "Σ5(310) tilt boundary with one Be", "site": "interstitial, 9 neighbours at 2.28–3.02 Å and the next at 3.71", "energy_from_the_grain_eV": -1.205, "k_mesh": [4, 3, 2], "energy_eV": -536572.6013815096, "stress_GPa": [[2.3753, -0.0, 0.6835], [-0.0, 1.4876, -0.0], [0.6835, -0.0, -0.9577]], "total_site_moment_bohr_magnetons": 0.0, "start_made_by": "relaxation in the learned potential PET-OMat", "start_angstrom": {"symbols": ["Mo", "Mo", "Mo", "Mo", "Mo", "Mo", "Mo", "Mo", "Mo", "Mo", "Mo", "Mo", "Mo", "Mo", "Mo", "Mo", "Mo", "Mo", "Mo", "Mo", "Mo", "Mo", "Mo", "Mo", "Mo", "Mo", "Mo", "Mo", "Mo", "Mo", "Mo", "Mo", "Mo", "Mo", "Mo", "Mo", "Mo", "Mo", "Mo", "Mo", "Mo", "Mo", "Mo", "Mo", "Mo", "Mo", "Mo", "Mo", "Mo", "Mo", "Mo", "Mo", "Mo", "Mo", "Mo", "Mo", "Mo", "Mo", "Mo", "Mo", "Mo", "Mo", "Mo", "Mo", "Mo", "Mo", "Mo", "Mo", "Mo", "Mo", "Mo", "Mo", "Mo", "Mo", "Mo", "Mo", "Mo", "Mo", "Mo", "Mo", "Mo", "Mo", "Mo", "Mo", "Mo", "Mo", "Mo", "Mo", "Mo", "Mo", "Mo", "Mo", "Mo", "Mo", "Mo", "Mo", "Mo", "Mo", "Mo", "Mo", "Mo", "Mo", "Mo", "Mo", "Mo", "Mo", "Mo", "Mo", "Be"], "cell": [[9.4533, 0.0, 0.0], [0.0, 9.964653, 0.0], [0.0, 0.0, 18.447028]], "positions": [[1.565864, 3.238243, 14.533234], [3.239219, 1.242182, 15.439432], [3.237375, 4.253452, 16.453457], [1.676394, 2.24481, 17.455378], [0.112702, 0.267794, 18.418667], [3.24444, 3.248827, 0.981226], [1.701043, 1.261742, 2.003069], [1.573833, 4.254699, 2.91404], [3.527866, 2.221191, 4.133701], [1.966888, 0.283835, 13.335675], [2.368807, 3.239087, 12.140599], [0.695404, 1.242621, 11.231128], [3.849578, 4.251965, 10.220106], [2.259458, 2.246591, 9.225133], [0.673016, 0.267794, 8.250704], [3.832889, 3.24636, 7.248502], [2.22792, 1.278866, 6.24983], [2.349614, 4.270512, 5.318805], [3.140836, 8.21679, 14.532145], [4.813157, 6.222238, 15.443598], [4.816033, 9.234813, 16.444144], [3.248872, 7.224176, 17.456121], [1.675142, 5.246148, 18.434057], [4.834324, 8.214504, 0.955577], [3.246567, 6.255478, 2.008653], [3.218968, 9.24853, 2.920377], [5.119509, 7.291958, 4.111172], [3.543201, 5.271314, 13.335121], [3.945358, 8.214517, 12.141223], [2.271863, 6.222083, 11.228468], [5.422983, 9.234813, 10.225226], [3.83864, 7.219687, 9.225071], [2.262547, 5.241546, 8.244707], [5.404692, 8.214504, 7.266765], [3.852038, 6.239701, 6.226615], [3.779248, 9.181031, 5.459984], [4.713814, 3.239323, 14.526113], [6.39286, 1.244465, 15.427063], [6.389438, 4.251965, 16.449264], [4.825198, 2.251209, 17.432034], [3.252572, 0.263899, 18.421255], [6.406127, 3.24636, 0.97384], [4.851183, 1.284474, 1.905312], [4.726708, 4.252961, 2.912207], [6.711151, 2.221191, 4.088643], [5.119509, 0.280728, 13.334686], [5.525204, 3.239323, 12.143259], [3.846157, 1.244465, 11.242307], [7.001641, 4.253452, 10.215913], [5.413821, 2.251209, 9.237338], [3.824805, 0.270382, 8.284843], [6.994576, 3.248827, 7.241116], [5.387834, 1.284474, 6.31703], [5.51231, 4.252961, 5.310136], [6.29366, 8.214517, 14.528149], [7.967155, 6.222083, 15.440902], [7.971056, 9.235043, 16.439205], [6.400378, 7.219687, 17.444301], [4.823004, 5.243838, 18.429378], [8.015796, 8.201449, 0.935445], [6.386979, 6.239701, 1.995727], [6.459771, 9.181031, 2.762359], [8.27872, 7.216723, 4.108788], [6.695817, 5.271314, 13.334251], [7.098183, 8.21679, 12.137226], [5.425861, 6.222238, 11.225772], [8.571179, 9.233827, 10.217634], [6.990146, 7.224176, 9.21325], [5.416014, 5.243838, 8.239993], [8.54755, 8.219585, 7.239774], [6.99245, 6.255478, 6.213689], [7.02005, 9.24853, 5.301967], [7.870211, 3.239087, 14.528772], [0.090314, 1.242621, 15.438243], [0.088566, 4.251537, 16.45264], [7.97956, 2.246591, 17.444238], [6.414213, 0.270382, 18.384528], [0.10147, 3.242897, 0.983003], [8.011098, 1.278866, 1.972512], [7.889405, 4.270512, 2.903539], [0.392859, 2.213127, 4.111172], [8.27213, 0.283835, 13.333697], [8.673154, 3.238243, 12.136138], [6.999798, 1.242182, 11.229939], [0.697151, 4.251537, 10.21673], [8.562625, 2.24481, 9.213993], [6.986446, 0.263899, 8.248117], [0.684246, 3.242897, 7.239339], [8.537974, 1.261742, 6.219274], [8.665185, 4.254699, 5.308303], [-0.0062, 8.216924, 14.532284], [1.663946, 6.221828, 15.446513], [1.667837, 9.233827, 16.451737], [0.105708, 7.219912, 17.450172], [7.976471, 5.241546, 18.424665], [1.691466, 8.219585, 0.982568], [0.097664, 6.247454, 1.998675], [0.044896, 9.237244, 2.896791], [1.960297, 7.216723, 4.113555], [0.392859, 5.269257, 13.334686], [0.791918, 8.216924, 12.137087], [8.575072, 6.221828, 11.222857], [2.26796, 9.235043, 10.230165], [0.68001, 7.219912, 9.219199], [8.563876, 5.246148, 8.235315], [2.223221, 8.201449, 7.286898], [0.688054, 6.247454, 6.223667], [0.740823, 9.237244, 5.325552], [5.119509, 0.420991, 4.111172]]}, "relaxed_by_dft_angstrom": {"symbols": ["Mo", "Mo", "Mo", "Mo", "Mo", "Mo", "Mo", "Mo", "Mo", "Mo", "Mo", "Mo", "Mo", "Mo", "Mo", "Mo", "Mo", "Mo", "Mo", "Mo", "Mo", "Mo", "Mo", "Mo", "Mo", "Mo", "Mo", "Mo", "Mo", "Mo", "Mo", "Mo", "Mo", "Mo", "Mo", "Mo", "Mo", "Mo", "Mo", "Mo", "Mo", "Mo", "Mo", "Mo", "Mo", "Mo", "Mo", "Mo", "Mo", "Mo", "Mo", "Mo", "Mo", "Mo", "Mo", "Mo", "Mo", "Mo", "Mo", "Mo", "Mo", "Mo", "Mo", "Mo", "Mo", "Mo", "Mo", "Mo", "Mo", "Mo", "Mo", "Mo", "Mo", "Mo", "Mo", "Mo", "Mo", "Mo", "Mo", "Mo", "Mo", "Mo", "Mo", "Mo", "Mo", "Mo", "Mo", "Mo", "Mo", "Mo", "Mo", "Mo", "Mo", "Mo", "Mo", "Mo", "Mo", "Mo", "Mo", "Mo", "Mo", "Mo", "Mo", "Mo", "Mo", "Mo", "Mo", "Mo", "Be"], "cell": [[9.4533, 0.0, 0.0], [0.0, 9.964653, 0.0], [0.0, 0.0, 18.447028]], "positions": [[1.564749, 3.24147, 14.532067], [3.242712, 1.242249, 15.434278], [3.236823, 4.25189, 16.453273], [1.67816, 2.244286, 17.451544], [0.115343, 0.265685, 18.410806], [3.245577, 3.251523, 0.983906], [1.706436, 1.263938, 1.995769], [1.575575, 4.25353, 2.919675], [3.530852, 2.205754, 4.151007], [1.966906, 0.286447, 13.334581], [2.368395, 3.240879, 12.14404], [0.691582, 1.243659, 11.233467], [3.850091, 4.250719, 10.221757], [2.25965, 2.246374, 9.229914], [0.670375, 0.265685, 8.258565], [3.833082, 3.247019, 7.247775], [2.221326, 1.27755, 6.26032], [2.350884, 4.265624, 5.319551], [3.141861, 8.214549, 14.52967], [4.817342, 6.221306, 15.44531], [4.814936, 9.236148, 16.436247], [3.251775, 7.221648, 17.454874], [1.677202, 5.242947, 18.434853], [4.836343, 8.21714, 0.950473], [3.25134, 6.260112, 2.014279], [3.239325, 9.263798, 2.920097], [5.119509, 7.343939, 4.111171], [3.542141, 5.275253, 13.334831], [3.944942, 8.21147, 12.140901], [2.26782, 6.220683, 11.231211], [5.424081, 9.236148, 10.233124], [3.835234, 7.214576, 9.221681], [2.260832, 5.242793, 8.246782], [5.402675, 8.21714, 7.27187], [3.85502, 6.233626, 6.218046], [3.745371, 9.182536, 5.486705], [4.713154, 3.242004, 14.524334], [6.396476, 1.245445, 15.419438], [6.388927, 4.250719, 16.447614], [4.82564, 2.249749, 17.429684], [3.255128, 0.267588, 18.415181], [6.405935, 3.247019, 0.974568], [4.863773, 1.282072, 1.900792], [4.726492, 4.24732, 2.909934], [6.708166, 2.205754, 4.071336], [5.119509, 0.27635, 13.334685], [5.525863, 3.242004, 12.145037], [3.842542, 1.245445, 11.249932], [7.002195, 4.25189, 10.216098], [5.413377, 2.249749, 9.239687], [3.823681, 0.269119, 8.297578], [6.993441, 3.251523, 7.238437], [5.375245, 1.282072, 6.321551], [5.512526, 4.24732, 5.312409], [6.294076, 8.21147, 14.52847], [7.971197, 6.220683, 15.43816], [7.971402, 9.234567, 16.432933], [6.403784, 7.214576, 17.44769], [4.824229, 5.244683, 18.429385], [8.016195, 8.198076, 0.927804], [6.383998, 6.233626, 2.004297], [6.493646, 9.182536, 2.735638], [8.279184, 7.228463, 4.111912], [6.696876, 5.275253, 13.33454], [7.097156, 8.214549, 12.139701], [5.421675, 6.221306, 11.224061], [8.57134, 9.2336, 10.225271], [6.987243, 7.221648, 9.214497], [5.414788, 5.244683, 8.239986], [8.545254, 8.219726, 7.242898], [6.987677, 6.260112, 6.208064], [6.999692, 9.263798, 5.302246], [7.870622, 3.240879, 14.525331], [0.094136, 1.243659, 15.435904], [0.088377, 4.250824, 16.450166], [7.979368, 2.246374, 17.439457], [6.415336, 0.269119, 18.371793], [0.10176, 3.242581, 0.984603], [8.017692, 1.27755, 1.962023], [7.888134, 4.265624, 2.902792], [0.392859, 2.203145, 4.111171], [8.272112, 0.286447, 13.33479], [8.674269, 3.24147, 12.137304], [6.996305, 1.242249, 11.235093], [0.69734, 4.250824, 10.219205], [8.560858, 2.244286, 9.217827], [6.983889, 0.267588, 8.25419], [0.683958, 3.242581, 7.23774], [8.532581, 1.263938, 6.226574], [8.663443, 4.25353, 5.302668], [-0.007112, 8.216746, 14.529309], [1.668915, 6.219817, 15.447861], [1.667677, 9.2336, 16.4441], [0.109021, 7.220353, 17.449727], [7.978186, 5.242793, 18.422589], [1.693764, 8.219726, 0.979445], [0.100645, 6.247083, 1.99912], [0.05651, 9.231638, 2.890324], [1.959834, 7.228463, 4.110431], [0.392859, 5.275252, 13.334685], [0.792829, 8.216746, 12.140062], [8.570103, 6.219817, 11.22151], [2.267616, 9.234567, 10.236438], [0.676697, 7.220353, 9.219644], [8.561815, 5.242947, 8.234518], [2.222823, 8.198076, 7.294539], [0.685073, 6.247083, 6.223223], [0.729207, 9.231638, 5.332019], [5.119509, 0.400718, 4.111171]]}}, {"cell": "clean Σ5(210) tilt boundary", "k_mesh": [4, 5, 2], "energy_eV": -417259.3642981963, "stress_GPa": [[2.1112, -0.0, -0.0], [-0.0, 2.8849, 0.6803], [-0.0, 0.6803, 0.0646]], "total_site_moment_bohr_magnetons": 0.0, "start_made_by": "relaxation in the learned potential PET-OMat", "start_angstrom": {"symbols": ["Mo", "Mo", "Mo", "Mo", "Mo", "Mo", "Mo", "Mo", "Mo", "Mo", "Mo", "Mo", "Mo", "Mo", "Mo", "Mo", "Mo", "Mo", "Mo", "Mo", "Mo", "Mo", "Mo", "Mo", "Mo", "Mo", "Mo", "Mo", "Mo", "Mo", "Mo", "Mo", "Mo", "Mo", "Mo", "Mo", "Mo", "Mo", "Mo", "Mo", "Mo", "Mo", "Mo", "Mo", "Mo", "Mo", "Mo", "Mo", "Mo", "Mo", "Mo", "Mo", "Mo", "Mo", "Mo", "Mo", "Mo", "Mo", "Mo", "Mo", "Mo", "Mo", "Mo", "Mo", "Mo", "Mo", "Mo", "Mo", "Mo", "Mo", "Mo", "Mo", "Mo", "Mo", "Mo", "Mo", "Mo", "Mo", "Mo", "Mo", "Mo", "Mo", "Mo", "Mo"], "cell": [[9.4533, 0.0, 0.0], [0.0, 7.046074, -0.0], [0.0, -3.053299, 20.233088]], "positions": [[2.997783, 3.640136, 15.778866], [1.420515, 1.489416, 16.31053], [2.972782, -0.55738, 17.06934], [1.408091, 4.330616, 17.81642], [2.986838, 2.212335, 18.487894], [1.411616, 0.116367, 19.184777], [2.984653, -1.9943, 19.892651], [1.409103, 5.977842, 0.371061], [2.987166, 3.867176, 1.078935], [1.411288, 1.771207, 1.775817], [2.983641, -0.347074, 2.447291], [1.397232, 4.540922, 3.194372], [2.996065, 2.494126, 3.953182], [1.422233, 0.343406, 4.484846], [1.345103, -1.209489, 15.034734], [1.476311, 3.193314, 13.77445], [9.368434, 0.974636, 13.608447], [1.586668, -1.137845, 12.573951], [9.403434, 3.758377, 11.776877], [1.529087, 1.619054, 11.233586], [9.423526, -0.430827, 10.546249], [1.545776, 4.414369, 9.717463], [9.406837, 2.364488, 9.030125], [1.525684, 0.225165, 8.486834], [0.011118, 5.121387, 7.689761], [1.490684, 3.008906, 6.655264], [9.354061, 0.790228, 6.489261], [2.920653, 5.193031, 5.228978], [6.148883, 3.640136, 15.778866], [4.571615, 1.489416, 16.31053], [6.123882, -0.55738, 17.06934], [4.559191, 4.330616, 17.81642], [6.137938, 2.212335, 18.487894], [4.562716, 0.116367, 19.184777], [6.135753, -1.9943, 19.892651], [4.560203, 5.977842, 0.371061], [6.138266, 3.867176, 1.078935], [4.562388, 1.771207, 1.775817], [6.134741, -0.347074, 2.447291], [4.548332, 4.540922, 3.194372], [6.147165, 2.494126, 3.953182], [4.573333, 0.343406, 4.484846], [4.496203, -1.209489, 15.034734], [4.627411, 3.193314, 13.77445], [3.066234, 0.974636, 13.608447], [4.737768, -1.137845, 12.573951], [3.101234, 3.758377, 11.776877], [4.680187, 1.619054, 11.233586], [3.121326, -0.430827, 10.546249], [4.696876, 4.414369, 9.717463], [3.104637, 2.364488, 9.030125], [4.676784, 0.225165, 8.486834], [3.162218, 5.121387, 7.689761], [4.641784, 3.008906, 6.655264], [3.051861, 0.790228, 6.489261], [6.071753, 5.193031, 5.228978], [9.299983, 3.640136, 15.778866], [7.722715, 1.489416, 16.31053], [9.274982, -0.55738, 17.06934], [7.710291, 4.330616, 17.81642], [9.289038, 2.212335, 18.487894], [7.713816, 0.116367, 19.184777], [9.286853, -1.9943, 19.892651], [7.711303, 5.977842, 0.371061], [9.289366, 3.867176, 1.078935], [7.713488, 1.771207, 1.775817], [9.285841, -0.347074, 2.447291], [7.699432, 4.540922, 3.194372], [9.298265, 2.494126, 3.953182], [7.724433, 0.343406, 4.484846], [7.647303, -1.209489, 15.034734], [7.778511, 3.193314, 13.77445], [6.217334, 0.974636, 13.608447], [7.888868, -1.137845, 12.573951], [6.252334, 3.758377, 11.776877], [7.831287, 1.619054, 11.233586], [6.272426, -0.430827, 10.546249], [7.847976, 4.414369, 9.717463], [6.255737, 2.364488, 9.030125], [7.827884, 0.225165, 8.486834], [6.313318, 5.121387, 7.689761], [7.792884, 3.008906, 6.655264], [6.202961, 0.790228, 6.489261], [9.222853, 5.193031, 5.228978]]}, "relaxed_by_dft_angstrom": {"symbols": ["Mo", "Mo", "Mo", "Mo", "Mo", "Mo", "Mo", "Mo", "Mo", "Mo", "Mo", "Mo", "Mo", "Mo", "Mo", "Mo", "Mo", "Mo", "Mo", "Mo", "Mo", "Mo", "Mo", "Mo", "Mo", "Mo", "Mo", "Mo", "Mo", "Mo", "Mo", "Mo", "Mo", "Mo", "Mo", "Mo", "Mo", "Mo", "Mo", "Mo", "Mo", "Mo", "Mo", "Mo", "Mo", "Mo", "Mo", "Mo", "Mo", "Mo", "Mo", "Mo", "Mo", "Mo", "Mo", "Mo", "Mo", "Mo", "Mo", "Mo", "Mo", "Mo", "Mo", "Mo", "Mo", "Mo", "Mo", "Mo", "Mo", "Mo", "Mo", "Mo", "Mo", "Mo", "Mo", "Mo", "Mo", "Mo", "Mo", "Mo", "Mo", "Mo", "Mo", "Mo"], "cell": [[9.4533, 0.0, 0.0], [0.0, 7.046074, 0.0], [0.0, -3.053299, 20.233088]], "positions": [[2.954539, 3.603822, 15.80185], [1.395892, 1.450351, 16.31299], [2.915157, -0.58458, 17.067866], [1.364966, 4.325785, 17.814678], [2.950247, 2.198098, 18.488725], [1.375812, 0.106427, 19.184645], [2.944017, -1.994581, 19.902513], [1.368467, 5.978123, 0.361198], [2.951362, 3.877115, 1.079066], [1.374697, 1.785444, 1.774987], [2.940516, -0.342243, 2.449033], [1.339607, 4.568123, 3.195846], [2.971442, 2.533191, 3.950722], [1.378989, 0.37972, 4.461862], [1.226199, -1.214053, 15.004457], [1.498674, 3.257589, 13.785637], [9.393061, 1.011698, 13.588055], [1.709827, -1.13447, 12.574357], [9.481789, 3.753177, 11.771745], [1.596245, 1.622353, 11.228971], [9.508416, -0.436899, 10.548384], [1.630666, 4.420441, 9.715327], [9.473995, 2.361189, 9.034741], [1.604039, 0.230365, 8.491966], [0.134277, 5.118012, 7.689355], [1.515311, 2.971844, 6.675657], [9.376424, 0.725953, 6.478075], [2.801749, 5.197595, 5.259254], [6.105639, 3.603822, 15.80185], [4.546992, 1.450351, 16.31299], [6.066257, -0.58458, 17.067866], [4.516066, 4.325785, 17.814678], [6.101347, 2.198098, 18.488725], [4.526912, 0.106427, 19.184645], [6.095117, -1.994581, 19.902513], [4.519567, 5.978123, 0.361198], [6.102462, 3.877115, 1.079066], [4.525797, 1.785444, 1.774987], [6.091616, -0.342243, 2.449033], [4.490707, 4.568123, 3.195846], [6.122542, 2.533191, 3.950722], [4.530089, 0.37972, 4.461862], [4.377299, -1.214053, 15.004457], [4.649774, 3.257589, 13.785637], [3.090861, 1.011698, 13.588055], [4.860927, -1.13447, 12.574357], [3.179589, 3.753177, 11.771745], [4.747345, 1.622353, 11.228971], [3.206216, -0.436899, 10.548384], [4.781766, 4.420441, 9.715327], [3.171795, 2.361189, 9.034741], [4.755139, 0.230365, 8.491966], [3.285377, 5.118012, 7.689355], [4.666411, 2.971844, 6.675657], [3.074224, 0.725953, 6.478075], [5.952849, 5.197595, 5.259254], [9.256739, 3.603822, 15.80185], [7.698092, 1.450351, 16.31299], [9.217357, -0.58458, 17.067866], [7.667166, 4.325785, 17.814678], [9.252447, 2.198098, 18.488725], [7.678012, 0.106427, 19.184645], [9.246217, -1.994581, 19.902513], [7.670667, 5.978123, 0.361198], [9.253562, 3.877115, 1.079066], [7.676897, 1.785444, 1.774987], [9.242716, -0.342243, 2.449033], [7.641807, 4.568123, 3.195846], [9.273642, 2.533191, 3.950722], [7.681189, 0.37972, 4.461862], [7.528399, -1.214053, 15.004457], [7.800874, 3.257589, 13.785637], [6.241961, 1.011698, 13.588055], [8.012027, -1.13447, 12.574357], [6.330689, 3.753177, 11.771745], [7.898445, 1.622353, 11.228971], [6.357316, -0.436899, 10.548384], [7.932866, 4.420441, 9.715327], [6.322895, 2.361189, 9.034741], [7.906239, 0.230365, 8.491966], [6.436477, 5.118012, 7.689355], [7.817511, 2.971844, 6.675657], [6.225324, 0.725953, 6.478075], [9.103949, 5.197595, 5.259254]]}}, {"cell": "Σ5(210) tilt boundary with one Be", "site": "interstitial, 10 neighbours at 2.35–3.18 Å and the next at 3.84", "energy_from_the_grain_eV": -1.775, "k_mesh": [4, 5, 2], "energy_eV": -417353.8197330737, "stress_GPa": [[0.8737, 0.0601, -1.0346], [0.0601, 2.2684, 1.0788], [-1.0346, 1.0788, -1.6857]], "total_site_moment_bohr_magnetons": 0.0, "start_made_by": "relaxation in the learned potential PET-OMat", "start_angstrom": {"symbols": ["Mo", "Mo", "Mo", "Mo", "Mo", "Mo", "Mo", "Mo", "Mo", "Mo", "Mo", "Mo", "Mo", "Mo", "Mo", "Mo", "Mo", "Mo", "Mo", "Mo", "Mo", "Mo", "Mo", "Mo", "Mo", "Mo", "Mo", "Mo", "Mo", "Mo", "Mo", "Mo", "Mo", "Mo", "Mo", "Mo", "Mo", "Mo", "Mo", "Mo", "Mo", "Mo", "Mo", "Mo", "Mo", "Mo", "Mo", "Mo", "Mo", "Mo", "Mo", "Mo", "Mo", "Mo", "Mo", "Mo", "Mo", "Mo", "Mo", "Mo", "Mo", "Mo", "Mo", "Mo", "Mo", "Mo", "Mo", "Mo", "Mo", "Mo", "Mo", "Mo", "Mo", "Mo", "Mo", "Mo", "Mo", "Mo", "Mo", "Mo", "Mo", "Mo", "Mo", "Mo", "Be"], "cell": [[9.4533, 0.0, 0.0], [0.0, 7.046074, 0.0], [0.0, -3.053299, 20.233088]], "positions": [[2.988969, 3.579352, 15.860905], [1.437605, 1.352229, 16.306193], [2.970547, -0.670279, 16.945583], [1.408622, 4.272975, 17.825831], [2.989775, 2.121603, 18.489359], [1.432796, 0.049421, 19.204115], [2.9836, -2.05227, 19.898684], [1.409218, 5.921609, 0.377656], [2.98663, 3.827554, 1.0936], [1.412826, 1.736335, 1.78576], [2.97579, -0.379634, 2.458901], [1.383461, 4.525773, 3.214107], [2.995611, 2.505303, 3.950142], [1.401455, 0.351636, 4.479005], [0.848481, -1.194523, 14.963348], [1.515768, 3.298798, 13.799087], [9.352184, 1.111099, 13.458629], [1.591555, -1.032303, 12.461942], [9.428765, 3.87511, 11.778922], [1.541283, 1.73585, 11.208726], [9.424542, -0.318803, 10.506908], [1.551734, 4.520775, 9.684777], [9.410512, 2.472241, 9.018243], [1.541979, 0.338145, 8.467694], [0.025985, 5.219895, 7.690107], [1.481317, 3.048704, 6.632385], [9.354633, 0.809293, 6.469261], [2.876901, 5.212785, 5.248656], [6.158317, 3.490124, 15.855628], [4.572133, 1.352503, 16.305175], [6.137112, -0.6764, 17.228446], [4.561001, 4.27229, 17.826519], [6.13567, 2.125456, 18.525801], [4.545992, 0.049, 19.204101], [6.129251, -2.067237, 19.956434], [4.554708, 5.921435, 0.378029], [6.13245, 3.826605, 1.112446], [4.556906, 1.736176, 1.78609], [6.124583, -0.386786, 2.475977], [4.531206, 4.525628, 3.214852], [6.144922, 2.504611, 3.956363], [4.550455, 0.35163, 4.479977], [4.975131, -1.195577, 14.97006], [4.603172, 3.301463, 13.799115], [3.061009, 0.85152, 13.984366], [4.735714, -1.032431, 12.464663], [3.118799, 3.85261, 11.743183], [4.677414, 1.735369, 11.208207], [3.12899, -0.324207, 10.488508], [4.711174, 4.52108, 9.685003], [3.110336, 2.468015, 9.004747], [4.702385, 0.338112, 8.467263], [3.187073, 5.221049, 7.680585], [4.633786, 3.045944, 6.623018], [3.053048, 0.804494, 6.464334], [6.021985, 5.213763, 5.258056], [9.272002, 3.490859, 15.855982], [7.732733, 1.355292, 16.315568], [9.258235, -0.676487, 17.225073], [7.71134, 4.247932, 17.865498], [9.296778, 2.125344, 18.525441], [7.716506, 0.049505, 19.245393], [9.290856, -2.066963, 19.955847], [7.70852, 5.917528, 0.393843], [9.294135, 3.82679, 1.112144], [7.711446, 1.732181, 1.800085], [9.280064, -0.386453, 2.475438], [7.683802, 4.52347, 3.225217], [9.299855, 2.504952, 3.95576], [7.702757, 0.347364, 4.483991], [7.637934, -1.1558, 15.034502], [7.786389, 3.436773, 13.797874], [6.222883, 1.111102, 13.456974], [7.891683, -1.008875, 12.578783], [6.262142, 3.874993, 11.778288], [7.835475, 1.754324, 11.215204], [6.286336, -0.319033, 10.507697], [7.8581, 4.533418, 9.720062], [6.263112, 2.471938, 9.017225], [7.849156, 0.342623, 8.47972], [6.347587, 5.218826, 7.690944], [7.784445, 3.056889, 6.654314], [6.208378, 0.807164, 6.469745], [9.185351, 5.214586, 5.256832], [3.034828, -1.863755, 14.007943]]}, "relaxed_by_dft_angstrom": {"symbols": ["Mo", "Mo", "Mo", "Mo", "Mo", "Mo", "Mo", "Mo", "Mo", "Mo", "Mo", "Mo", "Mo", "Mo", "Mo", "Mo", "Mo", "Mo", "Mo", "Mo", "Mo", "Mo", "Mo", "Mo", "Mo", "Mo", "Mo", "Mo", "Mo", "Mo", "Mo", "Mo", "Mo", "Mo", "Mo", "Mo", "Mo", "Mo", "Mo", "Mo", "Mo", "Mo", "Mo", "Mo", "Mo", "Mo", "Mo", "Mo", "Mo", "Mo", "Mo", "Mo", "Mo", "Mo", "Mo", "Mo", "Mo", "Mo", "Mo", "Mo", "Mo", "Mo", "Mo", "Mo", "Mo", "Mo", "Mo", "Mo", "Mo", "Mo", "Mo", "Mo", "Mo", "Mo", "Mo", "Mo", "Mo", "Mo", "Mo", "Mo", "Mo", "Mo", "Mo", "Mo", "Be"], "cell": [[9.4533, 0.0, 0.0], [0.0, 7.046074, 0.0], [0.0, -3.053299, 20.233088]], "positions": [[3.028751, 3.608368, 15.842631], [1.448489, 1.370689, 16.306683], [3.009437, -0.650275, 16.94785], [1.43011, 4.278302, 17.827735], [2.992758, 2.13173, 18.486159], [1.427267, 0.056736, 19.21066], [2.980629, -2.05018, 19.898781], [1.402238, 5.923705, 0.384686], [2.974655, 3.825698, 1.090286], [1.393608, 1.728141, 1.79288], [2.9501, -0.381823, 2.461814], [1.354249, 4.514545, 3.218675], [2.961505, 2.484904, 3.95031], [1.371349, 0.328636, 4.494095], [0.930677, -1.214839, 14.977384], [1.527511, 3.235773, 13.794755], [9.385726, 1.07918, 13.430718], [1.518716, -1.028766, 12.438048], [9.412918, 3.889903, 11.782607], [1.533297, 1.759006, 11.189372], [9.415102, -0.307732, 10.484052], [1.565921, 4.53115, 9.668842], [9.4109, 2.496657, 9.010697], [1.548885, 0.351964, 8.468437], [0.099496, 5.22567, 7.662458], [1.487096, 3.043146, 6.566101], [9.33106, 0.806146, 6.479759], [2.818746, 5.195841, 5.24561], [6.196266, 3.516254, 15.840937], [4.592778, 1.385457, 16.318165], [6.172627, -0.652447, 17.248993], [4.584461, 4.27993, 17.836245], [6.142772, 2.137296, 18.528689], [4.54595, 0.05796, 19.213194], [6.128107, -2.066762, 19.961399], [4.550788, 5.924008, 0.387211], [6.120591, 3.821986, 1.116718], [4.53773, 1.729614, 1.793701], [6.098792, -0.389895, 2.482916], [4.500007, 4.515061, 3.219933], [6.109514, 2.484831, 3.957817], [4.516574, 0.329714, 4.494765], [5.098987, -1.193606, 15.028379], [4.608722, 3.241555, 13.797831], [3.062933, 0.819846, 14.051922], [4.667026, -1.039891, 12.458707], [3.096515, 3.868418, 11.748433], [4.685698, 1.75167, 11.197472], [3.120012, -0.308962, 10.499147], [4.73439, 4.534707, 9.673717], [3.112417, 2.486691, 9.00335], [4.708948, 0.352946, 8.47425], [3.255209, 5.235482, 7.670898], [4.637299, 3.053308, 6.578863], [3.028158, 0.815091, 6.474534], [5.967451, 5.195393, 5.253101], [9.307975, 3.509081, 15.842868], [7.745355, 1.376376, 16.334696], [9.302263, -0.655642, 17.22851], [7.734192, 4.25052, 17.874607], [9.299915, 2.134832, 18.525562], [7.717104, 0.051867, 19.250893], [9.287074, -2.066347, 19.955599], [7.703649, 5.916263, 0.406164], [9.284801, 3.822361, 1.116011], [7.692769, 1.726397, 1.808026], [9.253469, -0.388918, 2.481688], [7.651395, 4.511121, 3.228007], [9.268051, 2.484458, 3.958128], [7.66918, 0.327353, 4.500601], [7.729877, -1.187162, 15.06851], [7.794536, 3.367634, 13.792576], [6.208845, 1.072471, 13.431873], [7.851338, -1.015018, 12.566182], [6.238155, 3.893561, 11.783883], [7.834038, 1.764509, 11.208328], [6.275812, -0.312068, 10.492519], [7.874643, 4.54385, 9.711672], [6.265173, 2.498017, 9.015885], [7.854948, 0.355674, 8.485416], [6.415251, 5.226766, 7.668856], [7.789353, 3.056076, 6.621631], [6.178605, 0.815771, 6.481949], [9.122231, 5.195297, 5.251166], [3.048179, -1.861626, 14.01168]]}}], "run_times": ["r²SCAN equation of state in the DFT code (1 atoms): 13 s on 16 vCPUs (Intel Xeon).", "vibrations with the learned potential PET-OMat (128 atoms): 84 s on 16 vCPUs (AMD EPYC).", "search for sites, and vibrations, with the learned potential PET-OMat, 4 runs (84 to 128 atoms): 116 to 163 s each on 16 vCPUs (AMD EPYC, Intel Xeon).", "r²SCAN relaxation, 6 runs (84 to 128 atoms): 46 to 994 s each on 16 vCPUs (AMD EPYC, Intel Xeon).", "search for the boundary's structure with the learned potential PET-OMat, 3 runs (84 to 108 atoms): 34 to 50 s each on 16 vCPUs (AMD EPYC).", "r²SCAN relaxation, 3 runs (96 to 97 atoms): 144 to 736 s each on 60 vCPUs (AMD EPYC)."]}